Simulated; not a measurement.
{"material": "VN on ZnS(110)", "family": "semiconductors under one contact", "design": {"semiconductor": "ZnS", "face": "(110)", "contact": "VN"}, "name": "VN on ZnS(110)", "semiconductor": "ZnS", "semiconductor_face": "(110)", "contact": "VN", "contact_structure": "rock salt", "contact_space_group": "Fm-3m", "spin": "none, so any magnetic order is left out", "terminating_element": null, "segregated_element": null, "method": "Periodic cells of alternating semiconductor and contact, each with two interfaces and its own orientation of the contact, which takes the strain. The learned potential PET-MAD chose each cell's endings and arrangement. Our DFT code then relaxed all but the semiconductor's middle in r²SCAN (PAW, 480 eV). A barrier joins r²SCAN's Fermi level to the bulk's HSE06 band edges through the electrostatic potential in that middle, with spin–orbit coupling in the valence edge. It and the interface energy are means of the cell's two interfaces. The interface energy is against the bulk semiconductor and a bulk supercell of the strained contact that is free to distort, at the chemical potentials given, which are in the middle of any range that is left free, and against the pure element for any added atoms. That supercell has the area in which the cell was searched, and is at least 8 Å thick. The interface energy with no reservoir has each cell at the potentials that favour it least, of those that the two crystals allow. A relaxation has settled once its forces are under 0.12 eV/Å and the next step promises under 0.03 eV, or once they are under 0.35 eV/Å and two steps have gained under 0.03 eV.", "check_against_measurements": {"summary": "The calculated electron barriers were compared with 84 published values, for cleanly laid metals and a few silicides on 16 semiconductors, and their difference between two semiconductors under one contact was 0.42 eV off (root mean square), or 0.38 eV without two partly finished cases. Diamond, SiC, GaN and ZnO were then set aside, as their barriers had been 0.6 to 1.2 eV off in separate checks of changing the contact, and on the other eleven it was 0.30 eV off, against 0.58 eV for predicting none, with barriers that were 0.16 eV too low on average, and nearly 0.4 eV on ZnS, ZnTe and CdTe. The difference between two contacts on one III–V crystal was worse than predicting none, and so was that between two nitrides or other such compounds on Si or Ge. On Ge, counting a later comparison, six of the seven contacts that were calculated under 0.35 eV measure 0.49 to 0.60. The ordered alloys, InAs, GaSb, AlSb, AlP, BP, BAs, BeTe, CdSe, the polar faces of CdS, compound contacts on any of these but Si and Ge, hole barriers, interface energies and the effect of changing the face are unchecked.", "properties": {"electron barrier": {"bar": "missed, with an error in a change of 0.42 eV, against a bar of 0.40 and 1.50 for predicting no change, once two partly finished cases are counted", "least_change_taken_as_resolved": "0.45 eV"}}, "failed": {"a barrier's change between two contacts on one III–V crystal": "an error in a change of 0.22 eV, against a bar of 0.40 and 0.17 for predicting no change", "a barrier's change between two nitrides or other such compounds on Si or Ge": "an error in a change of 0.36 eV, against a bar of 0.40 and 0.26 for predicting no change"}}, "notes": ["every interface is clean and at 0 K; the search lets the outer 3 to 4 Å of each crystal mix, which for a reactive metal can take up most or all of the contact, as that may be only 11 Å thick", "the search is short and can miss the lowest arrangement, and the barriers have no image lowering or band bending", "the k-mesh is shifted to leave out the zone's centre, so states at a band's very edge aren't sampled; a negative barrier means that the Fermi level lies in the band, and its size is rough", "VASP supplied the band edges' small steps from the k-mesh to the true extrema, and the spin–orbit shift"], "caution": "Some of these results are doubtful; see the notes after them.", "electron_barrier_eV": 1.39, "hole_barrier_eV": 1.97, "hse06_band_gap_eV": 3.36, "interface_energy_J_per_m2": 1.42, "interface_energy_with_no_reservoir_J_per_m2": 2.04, "values_are": "means over the cells", "cells_without_a_result": 0, "barrier_standard_error_eV": 0.14, "barrier_standard_error_is": "from the difference between a cell's two interfaces", "chemical_potentials_against_the_elements_eV": {"Zn": -0.98, "S": -0.98, "V": -1.15, "N": -1.15}, "cells": [{"contact_face": "(100)", "contact_strains_percent": [3.9, -2.0], "area_angstrom2": 102.6, "formula": "N84S70V84Zn68", "electron_barrier_eV": 1.62, "hole_barrier_eV": 1.74, "interface_energy_J_per_m2": 1.52, "rough_electron_barriers_at_the_semiconductors_upper_and_lower_faces_from_the_field_in_its_middle_eV": [1.82, 1.42], "k_mesh": [4, 2, 1], "largest_force_eV_per_angstrom": 0.193, "relaxation_settled": false, "thickest_mixed_layer_angstrom": 0.0, "contact_atoms": 168, "contact_atoms_over_3.6_angstrom_from_the_semiconductors": 124, "structure_from_the_learned_potential": {"lattice_angstrom": [[-7.62, 5.388, 0.0], [-3.81, -10.776, 0.0], [-1.601, -2.654, 42.167]], "species": ["N", "N", "N", "V", "N", "N", "N", "N", "V", "N", "N", "N", "N", "N", "V", "V", "V", "V", "V", "V", "V", "V", "V", "V", "V", "V", "V", "V", "V", "V", "V", "N", "V", "N", "V", "V", "N", "V", "N", "N", "V", "N", "N", "N", "N", "N", "N", "N", "S", "S", "S", "S", "S", "Zn", "Zn", "Zn", "Zn", "Zn", "S", "Zn", "Zn", "Zn", "Zn", "S", "S", "S", "S", "S", "S", "S", "S", "S", "Zn", "Zn", "Zn", "Zn", "Zn", "Zn", "Zn", "Zn", "Zn", "Zn", "S", "S", "S", "S", "S", "S", "S", "S", "S", "S", "Zn", "Zn", "Zn", "Zn", "Zn", "S", "S", "S", "S", "S", "Zn", "Zn", "Zn", "Zn", "Zn", "S", "S", "S", "S", "S", "Zn", "Zn", "Zn", "Zn", "Zn", "S", "S", "S", "S", "S", "Zn", "Zn", "Zn", "Zn", "Zn", "S", "S", "S", "S", "S", "Zn", "Zn", "Zn", "Zn", "Zn", "S", "S", "S", "S", "S", "Zn", "Zn", "Zn", "Zn", "Zn", "S", "S", "S", "S", "S", "Zn", "Zn", "Zn", "Zn", "Zn", "S", "S", "S", "S", "S", "Zn", "Zn", "Zn", "Zn", "Zn", "Zn", "Zn", "Zn", "S", "S", "S", "Zn", "Zn", "S", "S", "Zn", "Zn", "Zn", "S", "S", "S", "S", "Zn", "S", "N", "N", "N", "N", "V", "V", "N", "N", "V", "V", "N", "N", "N", "N", "N", "N", "V", "V", "V", "V", "V", "V", "V", "V", "V", "V", "V", "V", "N", "V", "V", "V", "N", "V", "V", "N", "V", "V", "N", "N", "N", "N", "N", "N", "V", "N", "N", "N", "N", "N", "N", "N", "N", "N", "N", "N", "N", "N", "N", "N", "V", "V", "V", "V", "V", "V", "V", "V", "V", "V", "V", "V", "N", "N", "N", "N", "N", "N", "N", "N", "N", "N", "N", "N", "V", "V", "V", "V", "V", "V", "V", "V", "V", "V", "V", "V", "N", "N", "N", "N", "N", "N", "N", "N", "N", "N", "N", "N", "V", "V", "V", "V", "V", "V", "V", "V", "V", "V", "V", "V"], "cartesian_positions_angstrom": [[-4.014, -6.605, -18.021], [-7.804, 0.526, -18.016], [-6.992, 3.269, -18.05], [-5.867, 1.537, -18.087], [-8.945, -2.128, -17.997], [-7.012, -5.744, -18.024], [-2.092, -1.232, -17.992], [-5.129, -0.387, -17.986], [-1.302, -3.158, -18.057], [-3.211, -3.93, -17.968], [-9.741, -4.828, -17.995], [-5.891, -3.041, -17.948], [-5.145, -9.346, -17.969], [-4.007, 2.362, -17.952], [-7.797, -3.826, -17.97], [-2.102, -5.573, -18.011], [-3.263, -8.546, -17.978], [-3.255, 0.455, -17.988], [-5.163, -4.899, -17.928], [-5.892, -7.466, -17.968], [-8.925, -6.724, -17.87], [-7.014, -1.404, -17.942], [-3.975, -2.068, -17.933], [-0.18, -0.212, -17.874], [-4.182, -6.651, -16.155], [-6.931, 3.337, -16.146], [-8.743, -2.087, -16.129], [-6.827, -5.74, -16.126], [-2.256, -1.191, -16.126], [-7.937, 0.455, -16.14], [-4.919, -0.405, -16.108], [-6.079, 1.42, -16.122], [-9.916, -4.896, -16.01], [-1.132, -2.998, -16.053], [-4.977, -9.194, -15.994], [-4.423, 2.312, -15.999], [-7.907, -3.963, -15.986], [-6.112, -3.197, -15.971], [-2.152, -5.739, -16.003], [-3.151, -8.393, -15.977], [-2.861, -3.8, -15.979], [-5.007, -4.866, -15.945], [-3.222, 0.564, -15.961], [-8.882, -6.63, -15.846], [-5.986, -7.495, -15.914], [-6.934, -1.279, -15.894], [-0.327, -0.324, -15.855], [-4.011, -2.142, -15.877], [-2.201, -3.983, -13.549], [-5.278, 1.648, -13.532], [-5.454, -9.39, -13.392], [-9.536, -4.102, -13.38], [-5.929, -3.803, -13.379], [-3.62, 0.336, -12.908], [-4.05, -4.992, -12.903], [-7.65, -5.126, -12.791], [-11.337, -5.257, -12.77], [-1.97, -2.793, -11.587], [-7.675, -1.148, -11.595], [-9.437, -2.554, -11.471], [-5.609, 2.592, -11.484], [-5.641, -8.071, -11.437], [-5.865, -2.47, -11.409], [-3.795, -1.33, -11.407], [-3.82, -6.688, -11.418], [-7.598, 3.842, -11.345], [-7.552, -6.758, -11.285], [-9.537, -4.02, -9.598], [-1.921, -4.016, -9.576], [-5.711, -3.962, -9.565], [-1.873, 1.324, -9.552], [-5.707, 1.32, -9.54], [-7.653, -0.032, -9.602], [-3.82, -5.343, -9.478], [-7.596, 5.34, -9.487], [-3.801, -0.008, -9.47], [-7.595, -5.32, -9.427], [-5.703, 2.675, -7.635], [-1.906, -2.706, -7.642], [-9.525, -2.688, -7.65], [-5.708, -8.085, -7.631], [-5.729, -2.665, -7.617], [-7.634, -1.326, -7.64], [-3.817, -6.728, -7.617], [-7.615, -6.733, -7.596], [-3.802, -1.349, -7.591], [-7.61, 4.021, -7.594], [-5.717, -4.032, -5.726], [-5.715, 1.344, -5.721], [-1.906, -4.041, -5.726], [-5.709, -9.426, -5.725], [-9.524, -4.03, -5.736], [-3.806, 0.008, -5.696], [-7.62, -5.379, -5.695], [0.007, 0.004, -5.702], [-3.812, -5.383, -5.704], [-7.624, -0.005, -5.716], [-3.81, -1.347, -3.81], [-7.62, -6.735, -3.81], [-7.62, 4.041, -3.81], [-3.81, -6.735, -3.81], [-7.62, -1.347, -3.81], [-5.715, -8.082, -3.81], [-5.715, -2.694, -3.81], [-9.525, -2.694, -3.81], [-1.905, -2.694, -3.81], [-5.715, 2.694, -3.81], [-5.715, -9.429, -1.905], [-5.715, -4.041, -1.905], [-9.525, -4.041, -1.905], [-1.905, -4.041, -1.905], [-5.715, 1.347, -1.905], [-3.81, -5.388, -1.905], [-3.81, 0.0, -1.905], [-7.62, 0.0, -1.905], [-3.81, -10.776, -1.905], [-7.62, -5.388, -1.905], [-3.81, -6.735, 0.0], [-3.81, -1.347, 0.0], [-7.62, -1.347, 0.0], [-7.62, 4.041, 0.0], [-7.62, -6.735, 0.0], [-1.905, -2.694, 0.0], [-5.715, -8.082, 0.0], [-5.715, 2.694, 0.0], [-9.525, -2.694, 0.0], [-5.715, -2.694, 0.0], [-1.905, -4.041, 1.905], [-5.715, -9.429, 1.905], [-5.715, 1.347, 1.905], [-9.525, -4.041, 1.905], [-5.715, -4.041, 1.905], [-3.81, -10.776, 1.905], [-3.81, -5.388, 1.905], [-7.62, -5.388, 1.905], [-7.62, 0.0, 1.905], [-3.81, 0.0, 1.905], [-7.62, 4.041, 3.81], [-3.81, -6.735, 3.81], [-7.62, -6.735, 3.81], [-7.62, -1.347, 3.81], [-3.81, -1.347, 3.81], [-9.525, -2.694, 3.81], [-1.905, -2.694, 3.81], [-5.715, -2.694, 3.81], [-5.715, 2.694, 3.81], [-5.715, -8.082, 3.81], [-9.532, -4.071, 5.694], [-1.914, -4.035, 5.728], [-5.718, -4.061, 5.681], [-5.702, 1.347, 5.7], [-5.708, -9.401, 5.755], [-7.623, 0.028, 5.68], [-0.026, -0.019, 5.744], [-3.779, 0.01, 5.71], [-7.622, -5.416, 5.738], [-3.81, -5.403, 5.729], [-7.632, -1.348, 7.552], [-3.794, -1.352, 7.613], [-3.833, -6.723, 7.649], [-7.602, -6.725, 7.674], [-7.621, 4.027, 7.68], [-5.71, -2.669, 7.524], [-5.692, 2.708, 7.582], [-9.564, -2.688, 7.556], [-1.904, -2.713, 7.656], [-5.704, -8.156, 7.776], [-7.619, 0.035, 9.412], [-3.628, 0.037, 9.483], [-7.649, -5.313, 9.557], [-5.634, 1.286, 9.462], [-5.722, -4.01, 9.439], [-9.594, -4.035, 9.468], [-0.117, 0.036, 9.584], [-3.886, -5.426, 9.61], [-1.94, -4.092, 9.583], [-1.891, 1.426, 9.744], [-5.501, 2.992, 10.933], [-9.717, -2.324, 10.949], [-5.681, -2.353, 10.961], [-7.667, -1.289, 11.304], [-3.69, -1.338, 11.427], [-7.531, 3.851, 11.465], [-4.094, -6.787, 11.439], [-1.86, -2.75, 11.466], [-7.644, -6.433, 11.539], [-2.028, -2.989, 13.738], [-5.679, -4.756, 13.789], [-8.568, -3.887, 13.843], [-6.707, 1.538, 13.923], [-7.469, -5.662, 13.917], [-4.646, -6.483, 13.904], [-3.845, 0.621, 13.922], [-0.895, -0.222, 13.941], [-3.219, -1.215, 13.96], [-7.44, 3.501, 13.97], [-3.717, -8.367, 13.97], [-2.777, -5.692, 13.909], [-4.9, -2.095, 14.009], [-6.546, -7.516, 13.986], [-9.474, -6.579, 14.033], [-7.601, -1.159, 14.11], [-3.798, -3.959, 14.089], [-6.775, -3.044, 14.117], [-5.471, -9.226, 14.125], [-8.706, 0.611, 14.124], [-10.466, -4.742, 14.144], [-4.865, 2.291, 14.141], [-9.362, -2.082, 14.147], [-5.723, -0.192, 14.17], [-5.765, -4.879, 15.829], [-2.002, -3.076, 15.814], [-8.486, -3.864, 15.892], [-6.63, 1.642, 15.972], [-2.78, -1.2, 15.946], [-0.84, -0.224, 15.94], [-6.526, -7.293, 15.875], [-3.859, 0.461, 15.935], [-7.725, 3.294, 15.938], [-5.805, 4.051, 16.032], [-2.865, -5.576, 15.913], [-7.646, -5.696, 15.98], [-3.844, -8.486, 15.972], [-4.678, -1.974, 15.995], [-4.69, -6.591, 15.985], [-3.882, -3.86, 16.011], [-1.942, 1.509, 16.0], [-10.382, -4.812, 16.034], [-8.547, 0.594, 16.032], [-4.676, 2.371, 16.001], [-7.705, -1.348, 16.035], [-6.617, -3.019, 16.044], [-5.783, -0.26, 16.048], [-9.574, -2.087, 16.039], [-7.539, -1.2, 18.057], [-4.831, -2.106, 18.036], [-1.873, -2.989, 17.98], [-8.617, -3.879, 18.01], [-5.662, -4.804, 17.994], [-2.91, -5.665, 18.007], [-5.669, 4.206, 18.089], [-6.711, -7.46, 17.998], [-3.736, -8.355, 18.029], [-6.701, 1.51, 18.072], [-3.737, 0.616, 18.009], [-1.018, -0.287, 18.011], [-7.543, -5.593, 18.158], [-4.844, -6.657, 18.127], [-9.428, -1.972, 18.123], [-4.856, 2.349, 17.97], [-1.823, 1.614, 18.104], [-10.572, -4.836, 18.103], [-5.608, -0.221, 18.107], [-2.947, -1.266, 18.072], [-7.538, 3.376, 17.952], [-6.739, -3.12, 18.163], [-3.725, -3.798, 18.143], [-8.652, 0.545, 18.131], [-6.579, -3.009, 20.144], [-3.873, -3.894, 20.127], [-8.469, 0.597, 20.086], [-7.676, -5.711, 20.145], [-4.682, -6.58, 20.125], [-9.577, -2.1, 20.115], [-4.682, 2.361, 20.03], [-1.975, 1.497, 20.112], [-10.399, -4.793, 20.117], [-5.765, -0.296, 20.124], [-2.77, -1.209, 20.102], [-7.692, 3.318, 20.017], [-6.545, -7.402, 19.996], [-3.904, -8.492, 19.999], [-8.463, -3.808, 20.009], [-3.889, 0.435, 19.992], [-0.851, -0.144, 19.999], [-5.781, 4.036, 20.154], [-4.644, -1.981, 20.002], [-1.985, -3.1, 20.017], [-6.6, 1.635, 20.18], [-5.81, -4.905, 20.011], [-2.746, -5.568, 20.01], [-7.694, -1.344, 20.016], [-5.736, -4.817, 22.13], [-2.805, -5.649, 22.074], [-7.664, -1.202, 22.065], [-6.664, -7.505, 22.117], [-3.846, -8.389, 22.088], [-8.52, -3.888, 22.124], [-3.86, 0.594, 22.098], [-0.888, -0.303, 22.095], [-5.754, 4.209, 22.143], [-4.702, -2.09, 22.102], [-1.891, -2.954, 22.124], [-6.624, 1.463, 22.184], [-2.004, 1.375, 22.182], [-10.367, -4.669, 22.206], [-7.692, -5.798, 22.206], [-2.747, -1.082, 22.186], [-7.567, 3.234, 22.008], [-4.806, 2.432, 22.008], [-3.93, -3.935, 22.218], [-8.528, 0.757, 22.032], [-5.795, -0.428, 22.212], [-4.627, -6.539, 22.211], [-9.615, -2.145, 22.188], [-6.574, -2.915, 22.208]]}, "structure_relaxed_in_r2scan": {"lattice_angstrom": [[-7.62, 5.388, 0.0], [-3.81, -10.776, 0.0], [-1.597, -2.761, 42.148]], "species": ["N", "N", "N", "V", "N", "N", "N", "N", "V", "N", "N", "N", "N", "N", "V", "V", "V", "V", "V", "V", "V", "V", "V", "V", "V", "V", "V", "V", "V", "V", "V", "N", "V", "N", "V", "V", "N", "V", "N", "N", "V", "N", "N", "N", "N", "N", "N", "N", "S", "S", "S", "S", "S", "Zn", "Zn", "Zn", "Zn", "Zn", "S", "Zn", "Zn", "Zn", "Zn", "S", "S", "S", "S", "S", "S", "S", "S", "S", "Zn", "Zn", "Zn", "Zn", "Zn", "Zn", "Zn", "Zn", "Zn", "Zn", "S", "S", "S", "S", "S", "S", "S", "S", "S", "S", "Zn", "Zn", "Zn", "Zn", "Zn", "S", "S", "S", "S", "S", "Zn", "Zn", "Zn", "Zn", "Zn", "S", "S", "S", "S", "S", "Zn", "Zn", "Zn", "Zn", "Zn", "S", "S", "S", "S", "S", "Zn", "Zn", "Zn", "Zn", "Zn", "S", "S", "S", "S", "S", "Zn", "Zn", "Zn", "Zn", "Zn", "S", "S", "S", "S", "S", "Zn", "Zn", "Zn", "Zn", "Zn", "S", "S", "S", "S", "S", "Zn", "Zn", "Zn", "Zn", "Zn", "S", "S", "S", "S", "S", "Zn", "Zn", "Zn", "Zn", "Zn", "Zn", "Zn", "Zn", "S", "S", "S", "Zn", "Zn", "S", "S", "Zn", "Zn", "Zn", "S", "S", "S", "S", "Zn", "S", "N", "N", "N", "N", "V", "V", "N", "N", "V", "V", "N", "N", "N", "N", "N", "N", "V", "V", "V", "V", "V", "V", "V", "V", "V", "V", "V", "V", "N", "V", "V", "V", "N", "V", "V", "N", "V", "V", "N", "N", "N", "N", "N", "N", "V", "N", "N", "N", "N", "N", "N", "N", "N", "N", "N", "N", "N", "N", "N", "N", "V", "V", "V", "V", "V", "V", "V", "V", "V", "V", "V", "V", "N", "N", "N", "N", "N", "N", "N", "N", "N", "N", "N", "N", "V", "V", "V", "V", "V", "V", "V", "V", "V", "V", "V", "V", "N", "N", "N", "N", "N", "N", "N", "N", "N", "N", "N", "N", "V", "V", "V", "V", "V", "V", "V", "V", "V", "V", "V", "V"], "cartesian_positions_angstrom": [[-4.018, -6.672, -17.99], [-7.821, 0.495, -17.997], [-7.05, 3.261, -18.023], [-5.899, 1.579, -18.095], [-8.966, -2.146, -17.98], [-7.093, -5.752, -18.0], [-2.094, -1.266, -17.976], [-5.177, -0.379, -17.994], [-1.356, -3.218, -18.042], [-3.256, -3.951, -17.93], [-9.718, -4.851, -17.978], [-5.892, -3.092, -17.93], [-5.196, -9.337, -17.901], [-4.023, 2.302, -17.953], [-7.815, -3.826, -18.047], [-2.132, -5.6, -17.994], [-3.284, -8.636, -18.011], [-3.29, 0.384, -17.983], [-5.189, -5.036, -17.983], [-5.982, -7.44, -17.898], [-8.901, -6.761, -17.876], [-7.001, -1.422, -17.917], [-4.026, -2.07, -17.896], [-0.206, -0.208, -17.939], [-4.205, -6.676, -16.147], [-6.948, 3.315, -16.164], [-8.765, -2.055, -16.13], [-6.892, -5.82, -16.095], [-2.22, -1.216, -16.13], [-7.925, 0.405, -16.133], [-4.948, -0.511, -16.092], [-6.085, 1.413, -16.132], [-9.931, -4.962, -16.033], [-1.144, -3.066, -16.027], [-5.078, -9.12, -15.984], [-4.44, 2.358, -15.973], [-7.903, -3.958, -16.005], [-6.186, -3.124, -16.003], [-2.224, -5.766, -15.965], [-3.205, -8.461, -15.986], [-2.93, -3.725, -15.952], [-5.118, -4.898, -15.987], [-3.249, 0.51, -15.951], [-8.907, -6.625, -15.784], [-6.094, -7.526, -15.828], [-6.918, -1.286, -15.815], [-0.37, -0.355, -15.84], [-4.051, -2.182, -15.81], [-2.136, -4.006, -13.513], [-5.321, 1.591, -13.534], [-5.48, -9.398, -13.362], [-9.522, -4.067, -13.388], [-5.904, -3.843, -13.367], [-3.635, 0.343, -12.887], [-4.003, -4.97, -12.874], [-7.657, -5.099, -12.758], [-11.325, -5.241, -12.818], [-1.963, -2.78, -11.579], [-7.672, -1.167, -11.587], [-9.447, -2.559, -11.463], [-5.621, 2.583, -11.5], [-5.65, -8.074, -11.422], [-5.865, -2.496, -11.414], [-3.806, -1.34, -11.4], [-3.823, -6.696, -11.408], [-7.593, 3.861, -11.37], [-7.566, -6.766, -11.291], [-9.537, -4.021, -9.579], [-1.918, -4.019, -9.566], [-5.718, -3.972, -9.55], [-1.878, 1.319, -9.537], [-5.709, 1.319, -9.538], [-7.651, -0.033, -9.61], [-3.82, -5.339, -9.476], [-7.594, 5.34, -9.504], [-3.806, -0.011, -9.473], [-7.603, -5.331, -9.428], [-5.708, 2.672, -7.639], [-1.902, -2.706, -7.643], [-9.523, -2.687, -7.644], [-5.708, -8.088, -7.628], [-5.73, -2.668, -7.614], [-7.632, -1.326, -7.644], [-3.817, -6.728, -7.62], [-7.616, -6.739, -7.596], [-3.802, -1.353, -7.594], [-7.609, 4.027, -7.606], [-5.716, -4.037, -5.721], [-5.715, 1.344, -5.719], [-1.905, -4.039, -5.724], [-5.711, -9.429, -5.721], [-9.526, -4.034, -5.731], [-3.809, 0.006, -5.7], [-7.621, -5.38, -5.697], [0.005, 0.001, -5.707], [-3.81, -5.383, -5.706], [-7.624, -0.006, -5.721], [-3.81, -1.347, -3.81], [-7.62, -6.735, -3.81], [-7.62, 4.041, -3.81], [-3.81, -6.735, -3.81], [-7.62, -1.347, -3.81], [-5.715, -8.082, -3.81], [-5.715, -2.694, -3.81], [-9.525, -2.694, -3.81], [-1.905, -2.694, -3.81], [-5.715, 2.694, -3.81], [-5.715, -9.429, -1.905], [-5.715, -4.041, -1.905], [-9.525, -4.041, -1.905], [-1.905, -4.041, -1.905], [-5.715, 1.347, -1.905], [-3.81, -5.388, -1.905], [-3.81, 0.0, -1.905], [-7.62, 0.0, -1.905], [-3.81, -10.776, -1.905], [-7.62, -5.388, -1.905], [-3.81, -6.735, 0.0], [-3.81, -1.347, 0.0], [-7.62, -1.347, 0.0], [-7.62, 4.041, 0.0], [-7.62, -6.735, 0.0], [-1.905, -2.694, 0.0], [-5.715, -8.082, 0.0], [-5.715, 2.694, 0.0], [-9.525, -2.694, 0.0], [-5.715, -2.694, 0.0], [-1.905, -4.041, 1.905], [-5.715, -9.429, 1.905], [-5.715, 1.347, 1.905], [-9.525, -4.041, 1.905], [-5.715, -4.041, 1.905], [-3.81, -10.776, 1.905], [-3.81, -5.388, 1.905], [-7.62, -5.388, 1.905], [-7.62, 0.0, 1.905], [-3.81, 0.0, 1.905], [-7.62, 4.041, 3.81], [-3.81, -6.735, 3.81], [-7.62, -6.735, 3.81], [-7.62, -1.347, 3.81], [-3.81, -1.347, 3.81], [-9.525, -2.694, 3.81], [-1.905, -2.694, 3.81], [-5.715, -2.694, 3.81], [-5.715, 2.694, 3.81], [-5.715, -8.082, 3.81], [-9.536, -4.063, 5.698], [-1.916, -4.035, 5.722], [-5.723, -4.062, 5.688], [-5.711, 1.348, 5.702], [-5.716, -9.41, 5.737], [-7.628, 0.023, 5.687], [-0.028, -0.013, 5.742], [-3.792, 0.008, 5.716], [-7.628, -5.414, 5.746], [-3.812, -5.403, 5.734], [-7.64, -1.353, 7.556], [-3.819, -1.353, 7.613], [-3.832, -6.722, 7.646], [-7.611, -6.714, 7.676], [-7.63, 4.025, 7.66], [-5.727, -2.685, 7.546], [-5.692, 2.716, 7.583], [-9.566, -2.695, 7.57], [-1.922, -2.699, 7.643], [-5.716, -8.134, 7.734], [-7.626, 0.062, 9.399], [-3.659, 0.053, 9.484], [-7.651, -5.363, 9.63], [-5.66, 1.312, 9.469], [-5.751, -4.015, 9.477], [-9.575, -4.04, 9.491], [-0.121, 0.055, 9.552], [-3.904, -5.426, 9.623], [-1.961, -4.09, 9.547], [-1.902, 1.422, 9.666], [-5.571, 3.027, 10.957], [-9.668, -2.276, 10.925], [-5.716, -2.311, 10.952], [-7.668, -1.212, 11.319], [-3.726, -1.328, 11.422], [-7.59, 3.904, 11.454], [-4.076, -6.839, 11.413], [-1.891, -2.716, 11.397], [-7.588, -6.588, 11.546], [-1.98, -3.073, 13.706], [-5.682, -4.92, 13.766], [-8.516, -4.016, 13.823], [-6.774, 1.363, 13.906], [-7.506, -5.832, 13.985], [-4.485, -6.479, 13.891], [-3.948, 0.459, 13.986], [-0.966, -0.329, 13.988], [-3.271, -1.319, 14.004], [-7.784, 3.376, 13.999], [-3.72, -8.492, 13.926], [-2.659, -5.826, 13.849], [-4.912, -2.276, 13.95], [-6.642, -7.687, 14.07], [-9.528, -6.761, 14.063], [-7.65, -1.381, 14.162], [-3.818, -4.136, 14.075], [-6.656, -3.182, 14.161], [-5.425, -9.319, 14.162], [-8.493, 0.42, 14.104], [-10.297, -4.902, 14.14], [-4.945, 2.112, 14.189], [-9.562, -2.34, 14.131], [-5.82, -0.416, 14.211], [-5.81, -5.002, 15.841], [-1.857, -3.087, 15.79], [-8.453, -4.103, 15.914], [-6.659, 1.533, 15.966], [-2.784, -1.345, 16.006], [-0.911, -0.311, 16.028], [-6.568, -7.477, 15.941], [-3.895, 0.28, 16.04], [-7.723, 3.205, 16.056], [-5.864, 3.86, 16.016], [-2.841, -5.794, 15.881], [-7.671, -5.873, 16.039], [-3.876, -8.608, 15.971], [-4.709, -2.117, 15.996], [-4.709, -6.704, 15.955], [-3.836, -4.01, 15.961], [-1.983, 1.39, 16.078], [-10.4, -4.943, 16.005], [-8.579, 0.527, 16.056], [-4.714, 2.215, 16.085], [-7.828, -1.304, 16.137], [-6.654, -3.122, 16.071], [-5.851, -0.406, 16.064], [-9.579, -2.295, 16.022], [-7.592, -1.338, 18.12], [-4.807, -2.265, 18.033], [-1.905, -3.105, 17.997], [-8.66, -4.008, 18.012], [-5.638, -4.948, 17.996], [-2.911, -5.834, 17.989], [-5.706, 4.069, 18.061], [-6.689, -7.614, 18.061], [-3.778, -8.465, 18.023], [-6.739, 1.358, 18.06], [-3.728, 0.466, 18.064], [-1.007, -0.465, 18.073], [-7.533, -5.672, 18.18], [-4.85, -6.774, 18.171], [-9.479, -2.143, 18.122], [-4.845, 2.169, 18.14], [-1.766, 1.392, 18.229], [-10.624, -4.912, 17.999], [-5.626, -0.339, 18.02], [-2.984, -1.406, 18.199], [-7.534, 3.189, 18.227], [-6.748, -3.319, 18.161], [-3.691, -4.046, 18.158], [-8.732, 0.464, 18.188], [-6.576, -3.15, 20.127], [-3.91, -4.041, 20.154], [-8.483, 0.501, 20.142], [-7.726, -5.818, 20.156], [-4.643, -6.722, 20.159], [-9.614, -2.236, 20.136], [-4.64, 2.243, 20.081], [-2.029, 1.398, 20.194], [-10.425, -4.932, 20.084], [-5.76, -0.424, 20.095], [-2.762, -1.337, 20.194], [-7.76, 3.171, 20.142], [-6.55, -7.422, 20.034], [-3.932, -8.66, 20.038], [-8.497, -3.922, 20.035], [-3.875, 0.303, 20.056], [-0.875, -0.232, 20.071], [-5.823, 3.883, 20.058], [-4.645, -2.091, 19.999], [-2.059, -3.242, 20.029], [-6.587, 1.512, 20.11], [-5.796, -5.086, 20.046], [-2.746, -5.707, 20.028], [-7.733, -1.491, 20.072], [-5.741, -4.942, 22.156], [-2.846, -5.764, 22.087], [-7.715, -1.324, 22.067], [-6.649, -7.572, 22.112], [-3.854, -8.564, 22.105], [-8.549, -4.019, 22.146], [-3.858, 0.424, 22.152], [-0.914, -0.402, 22.114], [-5.798, 4.034, 22.081], [-4.719, -2.22, 22.104], [-1.956, -3.107, 22.14], [-6.596, 1.336, 22.159], [-2.083, 1.355, 22.213], [-10.365, -4.876, 22.23], [-7.764, -5.91, 22.257], [-2.707, -1.298, 22.253], [-7.687, 3.049, 22.065], [-4.737, 2.29, 22.013], [-3.996, -4.024, 22.218], [-8.484, 0.622, 22.136], [-5.782, -0.601, 22.165], [-4.638, -6.742, 22.202], [-9.692, -2.222, 22.213], [-6.618, -3.039, 22.123]]}}, {"contact_face": "(311)", "contact_strains_percent": [3.5, -5.1], "area_angstrom2": 82.1, "formula": "N53S57V59Zn51", "electron_barrier_eV": 1.46, "hole_barrier_eV": 1.89, "interface_energy_J_per_m2": 1.14, "rough_electron_barriers_at_the_semiconductors_upper_and_lower_faces_from_the_field_in_its_middle_eV": [1.11, 1.82], "k_mesh": [4, 2, 1], "largest_force_eV_per_angstrom": 0.094, "relaxation_settled": true, "thickest_mixed_layer_angstrom": 0.0, "contact_atoms": 112, "contact_atoms_over_3.6_angstrom_from_the_semiconductors": 70, "structure_from_the_learned_potential": {"lattice_angstrom": [[3.81, 5.388, 0.0], [-11.43, 5.388, 0.0], [0.966, -2.155, 39.771]], "species": ["N", "N", "N", "N", "N", "N", "V", "V", "V", "V", "V", "V", "N", "N", "N", "N", "N", "N", "V", "V", "V", "V", "V", "V", "N", "N", "N", "N", "N", "V", "V", "V", "V", "V", "V", "S", "S", "S", "Zn", "S", "S", "S", "S", "Zn", "S", "Zn", "Zn", "Zn", "Zn", "Zn", "Zn", "Zn", "S", "S", "S", "S", "S", "S", "S", "S", "Zn", "Zn", "Zn", "Zn", "S", "S", "S", "S", "Zn", "Zn", "Zn", "Zn", "S", "S", "S", "S", "Zn", "Zn", "Zn", "Zn", "S", "S", "S", "S", "Zn", "Zn", "Zn", "Zn", "S", "S", "S", "S", "Zn", "Zn", "Zn", "Zn", "S", "S", "S", "S", "Zn", "Zn", "Zn", "Zn", "S", "S", "S", "S", "Zn", "Zn", "Zn", "Zn", "S", "S", "S", "S", "Zn", "Zn", "Zn", "Zn", "Zn", "Zn", "S", "S", "Zn", "S", "Zn", "S", "Zn", "Zn", "Zn", "S", "S", "Zn", "S", "S", "Zn", "Zn", "S", "S", "S", "S", "S", "V", "V", "V", "V", "V", "N", "N", "N", "N", "N", "N", "V", "V", "V", "V", "V", "V", "N", "N", "N", "N", "N", "N", "V", "V", "V", "V", "V", "V", "N", "N", "N", "N", "N", "N", "V", "V", "V", "V", "V", "V", "N", "N", "N", "N", "N", "N", "V", "V", "V", "V", "V", "V", "N", "N", "N", "N", "N", "N", "V", "V", "V", "V", "V", "V", "N", "N", "N", "N", "N", "N", "V", "V", "V", "V", "V", "V"], "cartesian_positions_angstrom": [[-1.626, 6.605, -16.022], [-0.383, 1.199, -15.996], [-6.732, 6.591, -15.973], [-7.464, 9.208, -15.929], [-6.146, 3.854, -15.902], [-1.085, 3.854, -15.886], [-8.428, 7.457, -15.326], [-2.671, 4.972, -15.325], [-7.775, 4.949, -15.322], [-3.276, 7.466, -15.259], [2.416, 4.933, -15.28], [-2.038, 2.073, -15.231], [-3.676, 3.166, -14.716], [1.37, 3.12, -14.716], [-4.937, 8.559, -14.64], [-4.379, 5.851, -14.616], [-9.496, 5.77, -14.621], [0.708, 5.806, -14.648], [-1.02, 6.78, -14.204], [-6.737, 9.372, -14.137], [0.215, 1.391, -14.173], [-6.077, 6.878, -14.104], [-0.207, 4.033, -13.868], [-5.27, 4.072, -13.879], [-6.838, 5.16, -13.476], [-1.772, 5.149, -13.424], [-2.406, 7.801, -13.357], [3.295, 5.116, -13.362], [-1.218, 2.394, -13.307], [-3.905, 8.88, -13.102], [-2.71, 3.536, -13.136], [2.304, 3.482, -13.106], [-8.432, 6.032, -13.07], [-3.361, 6.126, -13.012], [1.716, 6.058, -13.012], [-7.296, 7.836, -12.197], [0.687, 4.394, -11.723], [-4.255, 4.344, -11.676], [-5.074, 7.412, -11.344], [-8.775, 4.509, -11.291], [-1.933, 6.668, -9.758], [-1.868, 1.464, -9.727], [-9.535, 7.016, -9.469], [0.061, 5.525, -9.509], [-5.713, 6.596, -9.341], [-7.812, 5.54, -9.334], [-3.746, 5.347, -9.371], [0.04, 0.446, -9.097], [-1.93, 7.936, -7.789], [-1.871, 2.673, -7.725], [-5.707, 8.111, -7.565], [-9.53, 8.2, -7.548], [-0.022, 4.115, -7.648], [-7.584, 9.495, -7.596], [-7.598, 4.004, -7.625], [-3.831, 3.913, -7.614], [-5.713, 6.718, -5.698], [-1.936, 6.735, -5.749], [-9.499, 6.761, -5.7], [-1.895, 1.37, -5.748], [-7.614, 5.372, -5.72], [-3.812, 5.348, -5.741], [0.018, 0.043, -5.671], [-0.013, 5.416, -5.716], [-7.62, 4.041, -3.81], [-3.81, 4.041, -3.81], [-7.62, 9.429, -3.81], [0.0, 4.041, -3.81], [-5.715, 8.082, -3.81], [-5.715, 2.694, -3.81], [-9.525, 8.082, -3.81], [-1.905, 2.694, -3.81], [-5.715, 6.735, -1.905], [-1.905, 6.735, -1.905], [-9.525, 6.735, -1.905], [-1.905, 1.347, -1.905], [-7.62, 5.388, -1.905], [-3.81, 5.388, -1.905], [0.0, 0.0, -1.905], [0.0, 5.388, -1.905], [-7.62, 4.041, 0.0], [-3.81, 4.041, 0.0], [-7.62, 9.429, 0.0], [0.0, 4.041, 0.0], [-5.715, 8.082, 0.0], [-5.715, 2.694, 0.0], [-9.525, 8.082, 0.0], [-1.905, 2.694, 0.0], [-5.715, 6.735, 1.905], [-1.905, 6.735, 1.905], [-9.525, 6.735, 1.905], [-1.905, 1.347, 1.905], [-7.62, 5.388, 1.905], [-3.81, 5.388, 1.905], [0.0, 0.0, 1.905], [0.0, 5.388, 1.905], [-7.62, 4.041, 3.81], [-3.81, 4.041, 3.81], [-7.62, 9.429, 3.81], [0.0, 4.041, 3.81], [-5.715, 8.082, 3.81], [-5.715, 2.694, 3.81], [1.905, 2.694, 3.81], [-1.905, 2.694, 3.81], [-5.713, 6.715, 5.703], [-1.905, 6.72, 5.716], [-9.522, 6.744, 5.733], [-1.91, 1.352, 5.734], [-7.629, 5.387, 5.694], [-3.805, 5.367, 5.719], [-0.002, 0.015, 5.691], [0.005, 5.376, 5.717], [-7.61, 4.025, 7.614], [-7.612, 9.452, 7.618], [-0.01, 4.049, 7.648], [-3.819, 4.046, 7.662], [-5.718, 8.089, 7.552], [-9.532, 8.111, 7.618], [-1.913, 2.689, 7.64], [-1.885, 8.045, 7.609], [-7.666, 5.446, 9.442], [-7.644, 10.871, 9.464], [-5.701, 6.694, 9.478], [-1.879, 6.671, 9.533], [-3.776, 5.313, 9.638], [-9.522, 6.792, 9.563], [0.046, 5.269, 9.654], [-1.948, 1.369, 9.583], [-5.775, 8.425, 10.888], [-5.592, 2.968, 11.024], [-1.898, 2.93, 11.299], [-7.616, 4.047, 11.359], [-7.639, 9.552, 11.403], [-9.543, 8.136, 11.504], [0.028, 4.06, 11.6], [-3.809, 4.136, 11.628], [-11.286, 5.6, 13.281], [-7.901, 5.019, 13.471], [-9.301, 6.778, 13.485], [-1.84, 1.108, 13.937], [-6.478, 3.778, 14.646], [-1.537, 4.234, 14.693], [-7.597, 9.246, 14.842], [1.927, 5.03, 15.847], [-2.49, 2.368, 15.877], [-8.951, 7.621, 15.905], [-3.123, 4.983, 16.051], [-3.826, 7.818, 16.09], [-4.656, 6.105, 16.238], [1.048, 3.335, 16.214], [0.378, 6.079, 16.31], [-9.726, 6.001, 16.322], [-4.051, 3.356, 16.294], [-5.292, 8.736, 16.473], [-0.409, 4.396, 16.908], [-5.533, 4.474, 16.981], [-6.686, 9.877, 16.994], [-0.973, 7.156, 17.132], [0.235, 1.729, 17.109], [-6.137, 7.02, 17.2], [2.969, 5.374, 17.44], [-1.532, 2.63, 17.492], [-7.867, 7.986, 17.542], [-7.174, 5.377, 17.561], [-2.085, 5.398, 17.587], [-2.761, 8.041, 17.61], [-8.83, 6.24, 18.134], [1.303, 6.201, 18.177], [1.926, 3.697, 18.101], [-3.818, 6.224, 18.208], [-3.189, 3.728, 18.174], [-4.366, 9.234, 18.201], [0.278, 4.583, 18.852], [1.0, 1.955, 18.839], [-4.825, 4.576, 18.905], [-0.262, 7.329, 18.866], [-5.356, 7.348, 18.882], [-6.078, 9.965, 18.902], [-0.752, 2.76, 19.352], [-1.336, 5.676, 19.555], [-1.947, 8.133, 19.562], [-6.439, 5.688, 19.48], [-7.044, 8.152, 19.556], [3.702, 5.695, 19.345], [-2.31, 3.896, 20.014], [-3.054, 6.529, 20.113], [-7.354, 3.908, 20.06], [-8.143, 6.525, 20.093], [-8.646, 9.286, 19.997], [-1.743, 1.151, 20.111], [1.173, 4.727, 20.797], [-3.326, 2.285, 20.773], [-3.923, 4.755, 20.836], [-4.623, 7.688, 20.741], [-9.025, 4.737, 20.783], [-9.668, 7.668, 20.803], [-0.434, 5.883, 21.3], [-5.027, 3.139, 21.399], [-5.537, 5.89, 21.359], [-6.308, 8.513, 21.394], [-10.658, 5.865, 21.253], [0.025, 3.127, 21.297], [-0.829, 1.355, 22.009], [-1.579, 4.281, 21.827], [-2.136, 6.731, 21.931], [-6.653, 4.279, 21.891], [-7.263, 6.718, 21.866], [-7.948, 9.633, 21.862], [-2.432, 2.499, 22.559], [-3.185, 5.125, 22.662], [-3.724, 7.851, 22.555], [-8.308, 5.1, 22.628], [-8.795, 7.861, 22.59], [1.887, 5.116, 22.646], [0.906, 3.292, 23.103], [0.255, 6.275, 23.105], [-4.131, 3.318, 23.223], [-4.776, 6.237, 23.306], [-5.393, 8.685, 23.241], [-9.942, 6.255, 23.102]]}, "structure_relaxed_in_r2scan": {"lattice_angstrom": [[3.81, 5.388, 0.0], [-11.43, 5.388, 0.0], [0.937, -2.098, 39.659]], "species": ["N", "N", "N", "N", "N", "N", "V", "V", "V", "V", "V", "V", "N", "N", "N", "N", "N", "N", "V", "V", "V", "V", "V", "V", "N", "N", "N", "N", "N", "V", "V", "V", "V", "V", "V", "S", "S", "S", "Zn", "S", "S", "S", "S", "Zn", "S", "Zn", "Zn", "Zn", "Zn", "Zn", "Zn", "Zn", "S", "S", "S", "S", "S", "S", "S", "S", "Zn", "Zn", "Zn", "Zn", "S", "S", "S", "S", "Zn", "Zn", "Zn", "Zn", "S", "S", "S", "S", "Zn", "Zn", "Zn", "Zn", "S", "S", "S", "S", "Zn", "Zn", "Zn", "Zn", "S", "S", "S", "S", "Zn", "Zn", "Zn", "Zn", "S", "S", "S", "S", "Zn", "Zn", "Zn", "Zn", "S", "S", "S", "S", "Zn", "Zn", "Zn", "Zn", "S", "S", "S", "S", "Zn", "Zn", "Zn", "Zn", "Zn", "Zn", "S", "S", "Zn", "S", "Zn", "S", "Zn", "Zn", "Zn", "S", "S", "Zn", "S", "S", "Zn", "Zn", "S", "S", "S", "S", "S", "V", "V", "V", "V", "V", "N", "N", "N", "N", "N", "N", "V", "V", "V", "V", "V", "V", "N", "N", "N", "N", "N", "N", "V", "V", "V", "V", "V", "V", "N", "N", "N", "N", "N", "N", "V", "V", "V", "V", "V", "V", "N", "N", "N", "N", "N", "N", "V", "V", "V", "V", "V", "V", "N", "N", "N", "N", "N", "N", "V", "V", "V", "V", "V", "V", "N", "N", "N", "N", "N", "N", "V", "V", "V", "V", "V", "V"], "cartesian_positions_angstrom": [[-1.613, 6.607, -16.02], [-0.354, 1.193, -16.009], [-6.7, 6.62, -15.963], [-7.508, 9.162, -15.915], [-6.184, 3.841, -15.916], [-1.113, 3.816, -15.902], [-8.482, 7.36, -15.438], [-2.704, 5.006, -15.375], [-7.772, 5.01, -15.366], [-3.311, 7.404, -15.322], [2.376, 4.98, -15.39], [-2.042, 2.03, -15.288], [-3.695, 3.134, -14.671], [1.4, 3.096, -14.717], [-4.932, 8.542, -14.635], [-4.417, 5.808, -14.573], [-9.514, 5.719, -14.586], [0.672, 5.755, -14.591], [-1.015, 6.731, -14.201], [-6.753, 9.344, -14.177], [0.228, 1.348, -14.159], [-6.092, 6.844, -14.132], [-0.298, 3.933, -13.964], [-5.434, 4.007, -14.071], [-6.884, 5.132, -13.488], [-1.825, 5.076, -13.488], [-2.452, 7.755, -13.374], [3.258, 5.084, -13.426], [-1.273, 2.333, -13.312], [-3.944, 8.847, -13.088], [-2.75, 3.482, -13.102], [2.26, 3.453, -13.125], [-8.476, 5.984, -13.024], [-3.364, 6.102, -13.013], [1.687, 6.02, -13.028], [-7.316, 7.811, -12.258], [0.625, 4.386, -11.731], [-4.286, 4.356, -11.645], [-5.101, 7.348, -11.33], [-8.842, 4.488, -11.256], [-1.941, 6.681, -9.738], [-1.875, 1.472, -9.707], [-9.537, 7.032, -9.485], [0.056, 5.536, -9.509], [-5.728, 6.565, -9.317], [-7.832, 5.524, -9.34], [-3.734, 5.317, -9.38], [0.039, 0.452, -9.102], [-1.935, 7.94, -7.783], [-1.87, 2.673, -7.71], [-5.718, 8.109, -7.573], [-9.532, 8.205, -7.558], [-0.023, 4.118, -7.643], [-7.586, 9.497, -7.598], [-7.611, 4.0, -7.614], [-3.832, 3.911, -7.593], [-5.716, 6.721, -5.695], [-1.936, 6.736, -5.74], [-9.501, 6.763, -5.703], [-1.897, 1.365, -5.733], [-7.617, 5.376, -5.722], [-3.814, 5.354, -5.741], [0.017, 0.042, -5.674], [-0.016, 5.418, -5.717], [-7.62, 4.041, -3.81], [-3.81, 4.041, -3.81], [-7.62, 9.429, -3.81], [0.0, 4.041, -3.81], [-5.715, 8.082, -3.81], [-5.715, 2.694, -3.81], [-9.525, 8.082, -3.81], [-1.905, 2.694, -3.81], [-5.715, 6.735, -1.905], [-1.905, 6.735, -1.905], [-9.525, 6.735, -1.905], [-1.905, 1.347, -1.905], [-7.62, 5.388, -1.905], [-3.81, 5.388, -1.905], [0.0, 0.0, -1.905], [0.0, 5.388, -1.905], [-7.62, 4.041, 0.0], [-3.81, 4.041, 0.0], [-7.62, 9.429, 0.0], [0.0, 4.041, 0.0], [-5.715, 8.082, 0.0], [-5.715, 2.694, 0.0], [-9.525, 8.082, 0.0], [-1.905, 2.694, 0.0], [-5.715, 6.735, 1.905], [-1.905, 6.735, 1.905], [-9.525, 6.735, 1.905], [-1.905, 1.347, 1.905], [-7.62, 5.388, 1.905], [-3.81, 5.388, 1.905], [0.0, 0.0, 1.905], [0.0, 5.388, 1.905], [-7.62, 4.041, 3.81], [-3.81, 4.041, 3.81], [-7.62, 9.429, 3.81], [0.0, 4.041, 3.81], [-5.715, 8.082, 3.81], [-5.715, 2.694, 3.81], [1.905, 2.694, 3.81], [-1.905, 2.694, 3.81], [-5.714, 6.713, 5.698], [-1.906, 6.724, 5.713], [-9.523, 6.746, 5.721], [-1.912, 1.364, 5.742], [-7.632, 5.387, 5.697], [-3.803, 5.363, 5.732], [-0.008, 0.022, 5.69], [0.006, 5.379, 5.722], [-7.613, 4.021, 7.598], [-7.607, 9.452, 7.601], [-0.018, 4.053, 7.636], [-3.824, 4.045, 7.664], [-5.717, 8.078, 7.553], [-9.537, 8.129, 7.601], [-1.92, 2.686, 7.682], [-1.888, 8.041, 7.618], [-7.671, 5.447, 9.427], [-7.666, 10.9, 9.43], [-5.698, 6.676, 9.471], [-1.89, 6.679, 9.538], [-3.751, 5.281, 9.67], [-9.521, 6.796, 9.519], [0.039, 5.275, 9.648], [-1.96, 1.382, 9.618], [-5.783, 8.414, 10.872], [-5.585, 2.955, 11.061], [-1.898, 2.757, 11.59], [-7.628, 4.038, 11.33], [-7.633, 9.568, 11.348], [-9.558, 8.188, 11.427], [-0.002, 4.049, 11.561], [-3.8, 4.116, 11.652], [-11.311, 5.678, 13.186], [-7.895, 5.135, 13.38], [-9.318, 6.855, 13.392], [-1.892, 1.267, 13.691], [-6.406, 3.978, 14.543], [-1.456, 4.378, 14.596], [-7.528, 9.366, 14.763], [1.985, 5.162, 15.768], [-2.412, 2.522, 15.756], [-8.907, 7.736, 15.811], [-3.074, 5.154, 15.942], [-3.74, 7.966, 15.962], [-4.596, 6.254, 16.141], [1.105, 3.466, 16.117], [0.466, 6.205, 16.201], [-9.668, 6.151, 16.286], [-3.974, 3.508, 16.22], [-5.224, 8.872, 16.384], [-0.366, 4.483, 16.837], [-5.489, 4.599, 16.903], [-6.595, 9.992, 16.931], [-0.901, 7.286, 16.981], [0.269, 1.875, 17.046], [-6.06, 7.17, 17.087], [3.049, 5.527, 17.351], [-1.485, 2.766, 17.42], [-7.831, 8.082, 17.424], [-7.104, 5.51, 17.456], [-1.989, 5.564, 17.448], [-2.704, 8.165, 17.488], [-8.771, 6.294, 18.113], [1.326, 6.292, 18.069], [2.009, 3.86, 18.028], [-3.753, 6.302, 18.144], [-3.091, 3.908, 18.097], [-4.302, 9.385, 18.139], [0.311, 4.693, 18.762], [1.074, 2.097, 18.722], [-4.782, 4.691, 18.811], [-0.202, 7.485, 18.734], [-5.292, 7.477, 18.766], [-6.061, 10.064, 18.827], [-0.687, 2.847, 19.322], [-1.287, 5.855, 19.404], [-1.956, 8.205, 19.359], [-6.362, 5.843, 19.404], [-7.027, 8.226, 19.417], [3.768, 5.878, 19.379], [-2.214, 4.041, 19.922], [-3.043, 6.624, 19.993], [-7.301, 4.026, 19.975], [-8.099, 6.622, 20.016], [-8.588, 9.434, 19.879], [-1.772, 1.26, 19.98], [1.186, 4.834, 20.683], [-3.266, 2.441, 20.682], [-3.905, 4.799, 20.702], [-4.592, 7.775, 20.644], [-9.041, 4.77, 20.637], [-9.658, 7.802, 20.589], [-0.406, 6.002, 21.206], [-5.013, 3.2, 21.27], [-5.507, 5.98, 21.26], [-6.325, 8.567, 21.282], [-10.61, 5.989, 21.198], [0.082, 3.206, 21.256], [-0.93, 1.344, 21.787], [-1.526, 4.405, 21.762], [-2.177, 6.746, 21.763], [-6.599, 4.382, 21.823], [-7.26, 6.745, 21.81], [-7.936, 9.776, 21.74], [-2.434, 2.574, 22.443], [-3.236, 5.169, 22.537], [-3.724, 7.928, 22.436], [-8.355, 5.117, 22.475], [-8.834, 7.938, 22.418], [1.839, 5.152, 22.551], [0.914, 3.349, 23.18], [0.281, 6.359, 23.056], [-4.157, 3.368, 23.148], [-4.763, 6.358, 23.179], [-5.453, 8.703, 23.145], [-9.882, 6.329, 23.095]]}}, {"contact_face": "(111)", "contact_strains_percent": [4.6, -1.9], "area_angstrom2": 82.1, "formula": "N55S56V60Zn53", "electron_barrier_eV": 1.4, "hole_barrier_eV": 1.96, "interface_energy_J_per_m2": 1.46, "rough_electron_barriers_at_the_semiconductors_upper_and_lower_faces_from_the_field_in_its_middle_eV": [1.24, 1.56], "k_mesh": [4, 4, 1], "largest_force_eV_per_angstrom": 0.114, "relaxation_settled": true, "thickest_mixed_layer_angstrom": 0.0, "contact_atoms": 115, "contact_atoms_over_3.6_angstrom_from_the_semiconductors": 79, "structure_from_the_learned_potential": {"lattice_angstrom": [[7.62, 0.0, 0.0], [0.0, 10.776, 0.0], [1.399, 0.326, 39.992]], "species": ["V", "V", "V", "V", "V", "V", "V", "V", "V", "V", "V", "N", "N", "N", "N", "N", "N", "N", "N", "N", "N", "N", "V", "V", "V", "V", "V", "V", "V", "S", "S", "S", "S", "Zn", "Zn", "S", "S", "S", "Zn", "Zn", "S", "Zn", "Zn", "Zn", "Zn", "Zn", "Zn", "S", "S", "S", "S", "S", "S", "S", "S", "Zn", "Zn", "Zn", "Zn", "S", "S", "S", "S", "Zn", "Zn", "Zn", "Zn", "S", "S", "S", "S", "Zn", "Zn", "Zn", "Zn", "S", "S", "S", "S", "Zn", "Zn", "Zn", "Zn", "S", "S", "S", "S", "Zn", "Zn", "Zn", "Zn", "S", "S", "S", "S", "Zn", "Zn", "Zn", "Zn", "S", "S", "S", "S", "Zn", "Zn", "Zn", "Zn", "S", "S", "S", "S", "Zn", "Zn", "Zn", "Zn", "Zn", "Zn", "Zn", "S", "S", "S", "S", "Zn", "S", "Zn", "S", "Zn", "S", "Zn", "Zn", "S", "Zn", "Zn", "S", "S", "Zn", "S", "S", "V", "V", "V", "V", "V", "V", "V", "V", "V", "N", "N", "N", "N", "N", "N", "N", "N", "N", "N", "N", "V", "V", "V", "V", "V", "V", "V", "V", "V", "V", "V", "N", "N", "N", "N", "N", "N", "N", "N", "N", "N", "N", "V", "V", "V", "V", "V", "V", "V", "V", "V", "V", "V", "N", "N", "N", "N", "N", "N", "N", "N", "N", "N", "N", "V", "V", "V", "V", "V", "V", "V", "V", "V", "V", "V", "N", "N", "N", "N", "N", "N", "N", "N", "N", "N", "N"], "cartesian_positions_angstrom": [[0.583, 10.532, -15.606], [5.449, 9.674, -15.41], [6.733, 4.691, -15.391], [4.049, 3.637, -15.375], [2.609, 8.527, -15.377], [6.032, 1.775, -15.354], [1.353, 2.698, -15.318], [2.056, 5.84, -15.337], [4.786, 6.646, -15.375], [7.55, 7.458, -15.346], [3.526, 0.989, -15.254], [3.759, 9.917, -14.393], [5.903, 7.97, -14.358], [6.546, 10.874, -14.319], [2.406, 4.089, -14.256], [1.019, 8.89, -14.302], [0.33, 5.995, -14.276], [5.2, 4.996, -14.233], [1.754, 1.014, -14.257], [7.25, 2.975, -14.183], [3.166, 7.02, -14.116], [4.487, 2.098, -14.104], [0.719, 4.407, -13.497], [3.581, 5.291, -13.416], [7.034, 9.279, -13.415], [4.292, 8.415, -13.411], [0.113, 1.184, -13.401], [2.095, 10.118, -13.289], [5.534, 3.375, -13.254], [0.367, 10.466, -11.671], [3.874, 4.026, -11.476], [3.409, 9.326, -11.476], [7.458, 3.998, -11.402], [5.899, 8.086, -11.342], [1.883, 2.906, -11.077], [1.881, 6.744, -9.683], [5.662, 1.384, -9.626], [5.732, 6.745, -9.496], [3.872, 10.768, -9.526], [3.754, 5.467, -9.485], [1.984, 1.412, -9.391], [0.057, 5.435, -9.422], [7.582, 0.244, -9.325], [1.913, 7.981, -7.737], [5.674, 2.619, -7.684], [5.721, 8.13, -7.59], [1.938, 2.784, -7.502], [0.036, 9.426, -7.664], [3.846, 4.087, -7.614], [3.786, 9.401, -7.647], [7.586, 4.011, -7.604], [5.726, 6.753, -5.717], [5.712, 1.336, -5.724], [1.9, 6.745, -5.735], [1.909, 1.335, -5.695], [-0.003, -0.014, -5.724], [0.002, 5.388, -5.711], [3.815, -0.02, -5.729], [3.813, 5.415, -5.697], [0.0, 9.429, -3.81], [0.0, 4.041, -3.81], [3.81, 9.429, -3.81], [3.81, 4.041, -3.81], [1.905, 2.694, -3.81], [1.905, 8.082, -3.81], [5.715, 2.694, -3.81], [5.715, 8.082, -3.81], [1.905, 1.347, -1.905], [1.905, 6.735, -1.905], [5.715, 1.347, -1.905], [5.715, 6.735, -1.905], [3.81, 5.388, -1.905], [3.81, 0.0, -1.905], [7.62, 5.388, -1.905], [7.62, 0.0, -1.905], [3.81, 4.041, 0.0], [3.81, 9.429, 0.0], [0.0, 4.041, 0.0], [0.0, 9.429, 0.0], [5.715, 8.082, 0.0], [5.715, 2.694, 0.0], [1.905, 8.082, 0.0], [1.905, 2.694, 0.0], [5.715, 6.735, 1.905], [5.715, 1.347, 1.905], [1.905, 6.735, 1.905], [1.905, 1.347, 1.905], [0.0, 0.0, 1.905], [0.0, 5.388, 1.905], [3.81, 0.0, 1.905], [3.81, 5.388, 1.905], [0.0, 9.429, 3.81], [0.0, 4.041, 3.81], [3.81, 9.429, 3.81], [3.81, 4.041, 3.81], [1.905, 2.694, 3.81], [1.905, 8.082, 3.81], [5.715, 2.694, 3.81], [5.715, 8.082, 3.81], [1.908, 1.342, 5.724], [1.903, 6.744, 5.728], [5.71, 1.351, 5.73], [5.715, 6.73, 5.715], [3.804, 5.389, 5.713], [3.811, -0.004, 5.7], [0.005, 5.391, 5.697], [-0.003, 0.002, 5.701], [0.016, 4.01, 7.583], [3.81, 9.422, 7.616], [7.607, 9.439, 7.625], [3.8, 4.072, 7.649], [5.694, 2.723, 7.615], [5.712, 8.066, 7.618], [1.934, 2.685, 7.627], [1.893, 8.077, 7.637], [3.848, 10.836, 9.458], [7.606, 10.87, 9.459], [0.006, 5.332, 9.475], [5.725, 6.645, 9.492], [5.701, 1.431, 9.577], [1.876, 6.713, 9.559], [1.935, 1.359, 9.565], [3.778, 5.31, 9.647], [3.926, 9.275, 11.232], [1.851, 8.247, 11.27], [7.588, 3.977, 11.369], [5.918, 8.029, 11.281], [7.604, 9.601, 11.383], [5.534, 2.827, 11.451], [1.954, 2.677, 11.49], [3.716, 4.16, 11.64], [0.634, 4.928, 13.349], [4.207, 9.276, 13.443], [5.09, 1.331, 13.614], [6.147, 6.943, 13.566], [7.526, 10.507, 13.643], [1.536, 1.694, 13.611], [1.698, 7.802, 13.649], [7.502, 8.221, 15.177], [3.334, 1.464, 15.314], [5.4, 10.414, 15.397], [1.847, 6.29, 15.418], [2.513, 9.117, 15.437], [1.256, 3.366, 15.423], [6.734, 5.497, 15.399], [4.813, 7.366, 15.424], [5.943, 2.293, 15.501], [2.362, 4.661, 16.298], [3.662, 10.582, 16.277], [0.936, 9.571, 16.321], [7.147, 3.69, 16.187], [5.864, 8.694, 16.317], [5.075, 5.648, 16.277], [6.576, 0.8, 16.392], [4.388, 2.711, 16.387], [3.072, 7.562, 16.372], [0.271, 6.667, 16.41], [1.7, 1.756, 16.402], [3.534, 5.874, 17.425], [1.987, 0.114, 17.416], [7.049, 9.959, 17.427], [5.553, 4.134, 17.448], [2.754, 3.12, 17.465], [0.114, 2.084, 17.459], [4.189, 8.934, 17.45], [1.443, 8.02, 17.645], [0.668, 4.913, 17.46], [6.158, 6.994, 17.51], [4.852, 1.038, 17.556], [5.336, 10.206, 18.699], [2.601, 9.34, 18.681], [7.384, 8.265, 18.716], [6.016, 2.412, 18.622], [3.244, 1.418, 18.727], [0.462, 0.455, 18.711], [6.685, 5.362, 18.697], [3.951, 4.363, 18.726], [1.14, 3.392, 18.74], [4.595, 7.303, 18.704], [1.852, 6.246, 18.664], [4.523, 2.686, 19.903], [1.624, 1.765, 20.02], [6.338, 0.834, 19.854], [5.123, 5.658, 19.993], [2.278, 4.748, 20.001], [6.982, 3.7, 19.855], [5.755, 8.69, 19.992], [2.834, 7.657, 19.788], [0.365, 6.596, 19.932], [3.812, 10.564, 19.954], [0.973, 9.487, 19.864], [4.766, 1.081, 21.109], [2.051, 0.087, 20.972], [6.947, 10.001, 21.022], [5.431, 4.03, 21.099], [2.787, 3.046, 21.006], [-0.036, 2.077, 21.033], [6.246, 6.986, 20.987], [3.454, 6.06, 21.028], [0.582, 4.924, 21.053], [4.067, 8.836, 21.034], [1.296, 7.907, 21.08], [3.682, 4.389, 22.161], [1.203, 3.359, 22.222], [5.944, 2.365, 22.052], [4.695, 7.237, 22.244], [1.778, 6.21, 22.108], [6.532, 5.362, 22.144], [5.227, 10.14, 22.102], [2.401, 9.267, 22.093], [7.175, 8.338, 22.129], [3.027, 1.392, 22.179], [0.554, 0.459, 22.257], [4.298, 2.702, 23.4], [1.528, 1.793, 23.434], [6.38, 0.812, 23.361], [4.977, 5.636, 23.397], [2.217, 4.689, 23.424], [7.066, 3.682, 23.369], [5.678, 8.593, 23.387], [2.921, 7.607, 23.339], [0.148, 6.626, 23.356], [3.582, 10.492, 23.305], [0.816, 9.549, 23.336]]}, "structure_relaxed_in_r2scan": {"lattice_angstrom": [[7.62, 0.0, 0.0], [0.0, 10.776, 0.0], [1.853, 0.393, 40.042]], "species": ["V", "V", "V", "V", "V", "V", "V", "V", "V", "V", "V", "N", "N", "N", "N", "N", "N", "N", "N", "N", "N", "N", "V", "V", "V", "V", "V", "V", "V", "S", "S", "S", "S", "Zn", "Zn", "S", "S", "S", "Zn", "Zn", "S", "Zn", "Zn", "Zn", "Zn", "Zn", "Zn", "S", "S", "S", "S", "S", "S", "S", "S", "Zn", "Zn", "Zn", "Zn", "S", "S", "S", "S", "Zn", "Zn", "Zn", "Zn", "S", "S", "S", "S", "Zn", "Zn", "Zn", "Zn", "S", "S", "S", "S", "Zn", "Zn", "Zn", "Zn", "S", "S", "S", "S", "Zn", "Zn", "Zn", "Zn", "S", "S", "S", "S", "Zn", "Zn", "Zn", "Zn", "S", "S", "S", "S", "Zn", "Zn", "Zn", "Zn", "S", "S", "S", "S", "Zn", "Zn", "Zn", "Zn", "Zn", "Zn", "Zn", "S", "S", "S", "S", "Zn", "S", "Zn", "S", "Zn", "S", "Zn", "Zn", "S", "Zn", "Zn", "S", "S", "Zn", "S", "S", "V", "V", "V", "V", "V", "V", "V", "V", "V", "N", "N", "N", "N", "N", "N", "N", "N", "N", "N", "N", "V", "V", "V", "V", "V", "V", "V", "V", "V", "V", "V", "N", "N", "N", "N", "N", "N", "N", "N", "N", "N", "N", "V", "V", "V", "V", "V", "V", "V", "V", "V", "V", "V", "N", "N", "N", "N", "N", "N", "N", "N", "N", "N", "N", "V", "V", "V", "V", "V", "V", "V", "V", "V", "V", "V", "N", "N", "N", "N", "N", "N", "N", "N", "N", "N", "N"], "cartesian_positions_angstrom": [[0.263, 10.621, -15.565], [5.246, 9.756, -15.406], [6.482, 4.679, -15.483], [3.78, 3.636, -15.416], [2.358, 8.524, -15.415], [5.765, 1.759, -15.415], [1.027, 2.723, -15.355], [1.857, 5.89, -15.401], [4.429, 6.698, -15.61], [7.271, 7.465, -15.386], [3.264, 0.98, -15.284], [3.503, 9.9, -14.45], [5.636, 8.03, -14.445], [6.3, 10.933, -14.258], [2.16, 4.165, -14.256], [0.739, 8.95, -14.358], [0.07, 5.994, -14.365], [4.945, 5.048, -14.35], [1.474, 1.023, -14.271], [6.955, 3.009, -14.174], [2.903, 7.072, -14.118], [4.18, 2.083, -14.153], [0.495, 4.438, -13.522], [3.421, 5.384, -13.447], [6.784, 9.283, -13.42], [4.111, 8.414, -13.418], [-0.148, 1.258, -13.325], [1.899, 10.148, -13.359], [5.227, 3.355, -13.402], [0.154, 10.383, -11.654], [3.852, 4.116, -11.488], [3.359, 9.546, -11.535], [7.523, 3.828, -11.36], [5.616, 8.0, -11.361], [1.98, 2.974, -10.941], [1.899, 6.76, -9.689], [5.625, 1.414, -9.608], [5.764, 6.735, -9.492], [3.855, 10.777, -9.515], [3.777, 5.488, -9.475], [1.948, 1.372, -9.366], [0.099, 5.398, -9.48], [7.529, 0.228, -9.345], [1.902, 7.989, -7.746], [5.669, 2.639, -7.678], [5.727, 8.122, -7.588], [1.921, 2.77, -7.498], [0.027, 9.43, -7.653], [3.825, 4.084, -7.608], [3.789, 9.39, -7.644], [7.587, 4.024, -7.603], [5.721, 6.746, -5.709], [5.71, 1.339, -5.719], [1.895, 6.75, -5.734], [1.909, 1.33, -5.685], [-0.007, -0.01, -5.725], [0.001, 5.392, -5.716], [3.817, -0.022, -5.738], [3.803, 5.418, -5.701], [0.0, 9.429, -3.81], [0.0, 4.041, -3.81], [3.81, 9.429, -3.81], [3.81, 4.041, -3.81], [1.905, 2.694, -3.81], [1.905, 8.082, -3.81], [5.715, 2.694, -3.81], [5.715, 8.082, -3.81], [1.905, 1.347, -1.905], [1.905, 6.735, -1.905], [5.715, 1.347, -1.905], [5.715, 6.735, -1.905], [3.81, 5.388, -1.905], [3.81, 0.0, -1.905], [7.62, 5.388, -1.905], [7.62, 0.0, -1.905], [3.81, 4.041, 0.0], [3.81, 9.429, 0.0], [0.0, 4.041, 0.0], [0.0, 9.429, 0.0], [5.715, 8.082, 0.0], [5.715, 2.694, 0.0], [1.905, 8.082, 0.0], [1.905, 2.694, 0.0], [5.715, 6.735, 1.905], [5.715, 1.347, 1.905], [1.905, 6.735, 1.905], [1.905, 1.347, 1.905], [0.0, 0.0, 1.905], [0.0, 5.388, 1.905], [3.81, 0.0, 1.905], [3.81, 5.388, 1.905], [0.0, 9.429, 3.81], [0.0, 4.041, 3.81], [3.81, 9.429, 3.81], [3.81, 4.041, 3.81], [1.905, 2.694, 3.81], [1.905, 8.082, 3.81], [5.715, 2.694, 3.81], [5.715, 8.082, 3.81], [1.909, 1.344, 5.72], [1.907, 6.745, 5.726], [5.713, 1.354, 5.728], [5.718, 6.734, 5.718], [3.809, 5.39, 5.721], [3.813, 0.002, 5.701], [0.006, 5.394, 5.705], [-0.001, 0.004, 5.707], [0.019, 4.018, 7.587], [3.818, 9.428, 7.605], [7.612, 9.439, 7.621], [3.806, 4.07, 7.647], [5.701, 2.728, 7.618], [5.716, 8.069, 7.631], [1.936, 2.693, 7.625], [1.902, 8.085, 7.637], [3.862, 10.846, 9.453], [7.61, 10.873, 9.457], [0.012, 5.339, 9.487], [5.728, 6.652, 9.504], [5.715, 1.44, 9.571], [1.885, 6.71, 9.546], [1.94, 1.358, 9.546], [3.787, 5.308, 9.655], [3.914, 9.277, 11.199], [1.844, 8.24, 11.264], [7.608, 4.014, 11.396], [5.904, 8.0, 11.343], [7.597, 9.584, 11.366], [5.562, 2.831, 11.474], [1.959, 2.674, 11.48], [3.725, 4.152, 11.631], [0.752, 4.967, 13.338], [4.117, 9.57, 13.393], [5.143, 1.372, 13.548], [6.182, 6.975, 13.577], [7.565, 10.473, 13.617], [1.526, 1.685, 13.577], [1.697, 7.846, 13.646], [7.523, 8.242, 15.218], [3.348, 1.435, 15.271], [5.442, 10.395, 15.388], [1.94, 6.342, 15.43], [2.525, 9.16, 15.419], [1.315, 3.399, 15.41], [6.781, 5.506, 15.42], [4.879, 7.346, 15.458], [6.0, 2.343, 15.456], [2.407, 4.689, 16.294], [3.702, 10.595, 16.234], [1.021, 9.56, 16.413], [7.198, 3.729, 16.146], [5.9, 8.732, 16.316], [5.126, 5.659, 16.324], [6.625, 0.851, 16.349], [4.467, 2.696, 16.365], [3.155, 7.638, 16.336], [0.382, 6.695, 16.42], [1.726, 1.793, 16.345], [3.608, 6.002, 17.511], [2.167, 0.331, 17.453], [7.094, 10.043, 17.405], [5.674, 4.166, 17.499], [2.892, 3.124, 17.412], [0.112, 2.184, 17.493], [4.23, 9.014, 17.504], [1.606, 7.98, 17.707], [0.7, 4.939, 17.47], [6.284, 7.02, 17.482], [4.893, 0.99, 17.464], [5.448, 10.269, 18.712], [2.666, 9.418, 18.688], [7.472, 8.309, 18.705], [6.068, 2.461, 18.567], [3.314, 1.439, 18.695], [0.545, 0.538, 18.663], [6.749, 5.383, 18.707], [4.037, 4.405, 18.696], [1.259, 3.398, 18.703], [4.698, 7.361, 18.683], [1.931, 6.227, 18.686], [4.634, 2.688, 19.909], [1.708, 1.773, 19.995], [6.502, 1.011, 19.898], [5.254, 5.708, 20.063], [2.431, 4.747, 20.06], [7.168, 3.66, 19.85], [5.929, 8.77, 20.061], [2.945, 7.694, 19.74], [0.483, 6.744, 19.944], [3.954, 10.656, 19.937], [1.034, 9.463, 19.841], [4.887, 1.094, 21.143], [2.159, 0.123, 20.916], [7.113, 10.121, 21.018], [5.566, 4.032, 21.076], [2.887, 3.006, 21.025], [0.096, 2.14, 21.086], [6.362, 7.052, 21.005], [3.598, 6.128, 21.022], [0.686, 5.022, 21.02], [4.192, 8.94, 21.027], [1.514, 8.008, 21.118], [3.813, 4.41, 22.076], [1.315, 3.524, 22.184], [6.029, 2.366, 22.07], [4.791, 7.361, 22.271], [1.937, 6.263, 22.084], [6.628, 5.403, 22.134], [5.431, 10.133, 22.108], [2.609, 9.501, 22.216], [7.404, 8.412, 22.041], [3.103, 1.338, 22.228], [0.768, 0.578, 22.268], [4.464, 2.757, 23.452], [1.697, 1.951, 23.465], [6.563, 0.908, 23.4], [5.127, 5.686, 23.39], [2.394, 4.754, 23.422], [7.219, 3.743, 23.382], [5.895, 8.718, 23.38], [3.087, 7.717, 23.361], [0.316, 6.702, 23.357], [3.78, 10.579, 23.352], [0.992, 9.664, 23.356]]}}, {"contact_face": "(100)", "contact_strains_percent": [3.9, -2.0], "area_angstrom2": 102.6, "formula": "N83S70V84Zn68", "electron_barrier_eV": 1.06, "hole_barrier_eV": 2.3, "interface_energy_J_per_m2": 1.55, "rough_electron_barriers_at_the_semiconductors_upper_and_lower_faces_from_the_field_in_its_middle_eV": [0.71, 1.41], "k_mesh": [4, 2, 1], "largest_force_eV_per_angstrom": 0.125, "relaxation_settled": false, "thickest_mixed_layer_angstrom": 0.0, "contact_atoms": 167, "contact_atoms_over_3.6_angstrom_from_the_semiconductors": 129, "structure_from_the_learned_potential": {"lattice_angstrom": [[3.81, 5.388, 0.0], [-11.43, 10.776, 0.0], [-2.538, 6.482, 42.564]], "species": ["N", "N", "N", "N", "N", "N", "N", "N", "V", "N", "N", "V", "N", "V", "N", "V", "V", "V", "V", "V", "V", "V", "V", "V", "V", "V", "V", "V", "V", "V", "V", "N", "V", "V", "N", "N", "V", "N", "V", "N", "N", "V", "N", "N", "N", "N", "N", "N", "S", "S", "S", "S", "S", "Zn", "Zn", "Zn", "Zn", "S", "Zn", "Zn", "Zn", "Zn", "Zn", "S", "S", "S", "S", "S", "S", "S", "Zn", "S", "S", "Zn", "Zn", "Zn", "Zn", "Zn", "Zn", "Zn", "Zn", "Zn", "S", "S", "S", "S", "S", "S", "S", "S", "S", "S", "Zn", "Zn", "Zn", "Zn", "Zn", "S", "S", "S", "S", "S", "Zn", "Zn", "Zn", "Zn", "Zn", "S", "S", "S", "S", "S", "Zn", "Zn", "Zn", "Zn", "Zn", "S", "S", "S", "S", "S", "Zn", "Zn", "Zn", "Zn", "Zn", "S", "S", "S", "S", "S", "Zn", "Zn", "Zn", "Zn", "Zn", "S", "S", "S", "S", "S", "Zn", "Zn", "Zn", "Zn", "Zn", "S", "S", "S", "S", "S", "Zn", "Zn", "Zn", "Zn", "Zn", "S", "S", "S", "Zn", "S", "S", "Zn", "Zn", "Zn", "Zn", "Zn", "Zn", "S", "S", "Zn", "S", "S", "Zn", "Zn", "S", "Zn", "Zn", "Zn", "Zn", "S", "S", "S", "S", "S", "N", "N", "N", "N", "N", "N", "N", "V", "N", "N", "N", "N", "V", "V", "V", "V", "V", "V", "V", "V", "V", "V", "V", "V", "V", "V", "V", "V", "V", "V", "V", "N", "N", "V", "V", "V", "N", "N", "N", "N", "N", "N", "N", "N", "N", "N", "V", "N", "N", "N", "N", "N", "N", "N", "N", "N", "N", "N", "N", "V", "V", "V", "V", "V", "V", "V", "V", "V", "V", "V", "V", "N", "N", "N", "N", "N", "N", "N", "N", "N", "N", "N", "N", "V", "V", "V", "V", "V", "V", "V", "V", "V", "V", "V", "V", "N", "N", "N", "N", "N", "N", "N", "N", "N", "N", "N", "N", "V", "V", "V", "V", "V", "V", "V", "V", "V", "V", "V", "V"], "cartesian_positions_angstrom": [[-3.468, 10.238, -18.1], [-7.331, 11.601, -18.122], [-6.055, 9.012, -18.098], [-8.553, 14.384, -18.059], [-9.858, 10.236, -18.118], [-0.912, 4.937, -18.023], [-3.421, 3.576, -18.005], [-4.706, 12.935, -18.102], [-9.308, 12.171, -18.045], [0.361, 2.227, -18.069], [1.605, 6.282, -17.958], [-6.527, 6.988, -18.074], [-2.249, 7.583, -18.017], [-1.552, 9.373, -17.896], [-4.725, 6.14, -17.97], [-5.407, 11.146, -18.094], [0.895, 4.121, -17.893], [-0.297, 6.981, -17.856], [-8.054, 9.413, -18.014], [-6.627, 13.591, -17.982], [-4.228, 8.168, -18.032], [-1.489, 2.869, -17.86], [-2.736, 5.697, -17.845], [3.516, 5.681, -17.898], [-3.556, 10.101, -16.253], [-8.467, 14.532, -16.189], [-3.475, 3.621, -16.102], [-6.058, 8.95, -16.229], [-0.96, 4.8, -16.094], [-9.818, 10.331, -16.178], [-7.203, 11.699, -16.217], [-9.096, 12.304, -16.143], [-4.873, 6.52, -16.042], [1.676, 6.561, -15.956], [-6.719, 6.958, -16.083], [-5.374, 10.9, -16.105], [-2.07, 7.462, -15.962], [-1.611, 9.585, -15.944], [0.488, 2.11, -15.992], [1.019, 4.213, -15.955], [-7.933, 9.65, -16.05], [-4.915, 12.924, -16.022], [-6.701, 13.722, -15.968], [-0.23, 6.948, -15.875], [-2.875, 5.564, -15.891], [-4.134, 8.278, -15.957], [-1.504, 2.968, -15.819], [3.527, 5.623, -15.874], [-5.402, 12.413, -13.617], [-10.005, 12.409, -13.543], [1.709, 6.582, -13.36], [-5.513, 6.754, -13.422], [-1.927, 6.933, -13.339], [-3.71, 11.169, -12.926], [3.706, 5.606, -12.842], [-0.192, 5.576, -12.804], [-3.705, 5.668, -12.783], [-7.558, 9.619, -11.62], [-5.527, 13.589, -11.602], [-9.584, 13.394, -11.531], [-1.947, 2.581, -11.45], [-5.774, 8.247, -11.492], [-1.927, 8.185, -11.355], [-7.634, 14.687, -11.41], [-3.794, 9.51, -11.396], [-3.765, 4.01, -11.305], [-0.106, 3.964, -11.282], [-5.699, 12.21, -9.634], [-9.54, 12.088, -9.591], [-5.695, 6.804, -9.589], [-7.566, 10.76, -9.65], [1.892, 6.66, -9.526], [-1.91, 6.776, -9.502], [-7.602, 16.086, -9.507], [-3.82, 10.877, -9.471], [-3.824, 5.443, -9.413], [-0.045, 5.371, -9.41], [-9.521, 13.415, -7.659], [-5.68, 13.478, -7.678], [-1.912, 2.658, -7.62], [-5.726, 8.126, -7.645], [-1.923, 8.126, -7.582], [-7.61, 9.479, -7.662], [-3.811, 9.474, -7.616], [-7.626, 14.78, -7.605], [-3.801, 4.04, -7.583], [-0.008, 3.996, -7.572], [-5.712, 12.147, -5.742], [-1.905, 6.738, -5.716], [-5.714, 6.759, -5.74], [-9.526, 12.113, -5.724], [1.903, 6.718, -5.713], [-7.606, 10.776, -5.725], [-3.818, 5.408, -5.687], [-3.815, 10.804, -5.694], [0.006, -0.015, -5.715], [-0.003, 5.384, -5.696], [-7.62, 9.429, -3.81], [-3.81, 4.041, -3.81], [-3.81, 9.429, -3.81], [-7.62, 14.817, -3.81], [0.0, 4.041, -3.81], [-5.715, 13.47, -3.81], [-1.905, 8.082, -3.81], [-5.715, 8.082, -3.81], [1.905, 2.694, -3.81], [-1.905, 2.694, -3.81], [-5.715, 12.123, -1.905], [-1.905, 6.735, -1.905], [-5.715, 6.735, -1.905], [-9.525, 12.123, -1.905], [1.905, 6.735, -1.905], [-7.62, 10.776, -1.905], [-3.81, 5.388, -1.905], [-3.81, 10.776, -1.905], [0.0, 0.0, -1.905], [0.0, 5.388, -1.905], [-7.62, 9.429, 0.0], [-3.81, 4.041, 0.0], [-3.81, 9.429, 0.0], [-7.62, 14.817, 0.0], [0.0, 4.041, 0.0], [-5.715, 13.47, 0.0], [-1.905, 8.082, 0.0], [-5.715, 8.082, 0.0], [1.905, 2.694, 0.0], [-1.905, 2.694, 0.0], [-5.715, 12.123, 1.905], [-1.905, 6.735, 1.905], [-5.715, 6.735, 1.905], [-9.525, 12.123, 1.905], [1.905, 6.735, 1.905], [-7.62, 10.776, 1.905], [-3.81, 5.388, 1.905], [-3.81, 10.776, 1.905], [0.0, 0.0, 1.905], [0.0, 5.388, 1.905], [-7.62, 9.429, 3.81], [-3.81, 4.041, 3.81], [-3.81, 9.429, 3.81], [-7.62, 14.817, 3.81], [0.0, 4.041, 3.81], [-5.715, 13.47, 3.81], [-1.905, 8.082, 3.81], [-5.715, 8.082, 3.81], [1.905, 2.694, 3.81], [-1.905, 2.694, 3.81], [-5.716, 12.153, 5.755], [-1.896, 6.727, 5.722], [-5.705, 6.737, 5.715], [-9.534, 12.106, 5.719], [1.898, 6.707, 5.699], [-7.607, 10.787, 5.678], [-3.807, 5.385, 5.705], [-3.818, 10.798, 5.68], [-0.003, -0.04, 5.74], [-0.003, 5.359, 5.722], [-7.6, 9.42, 7.609], [-3.775, 9.466, 7.606], [-0.032, 4.013, 7.662], [-5.66, 8.124, 7.563], [-7.641, 14.81, 7.699], [-3.806, 4.071, 7.665], [-1.936, 2.668, 7.564], [-1.886, 8.09, 7.587], [-9.548, 13.458, 7.599], [-5.727, 13.453, 7.72], [-7.473, 11.135, 9.072], [-3.904, 10.876, 9.453], [-5.704, 6.772, 9.491], [1.842, 6.654, 9.445], [-3.794, 5.434, 9.568], [-9.527, 12.035, 9.508], [-1.863, 6.733, 9.54], [-0.016, 5.281, 9.635], [-7.664, 16.079, 9.689], [-5.688, 12.275, 9.718], [-1.841, 8.464, 10.993], [-1.967, 2.878, 10.99], [-9.448, 13.703, 11.02], [-5.37, 8.106, 11.264], [-3.723, 9.628, 11.408], [-0.036, 3.861, 11.525], [-3.745, 4.162, 11.577], [-7.826, 15.021, 11.688], [-6.628, 7.904, 13.169], [-9.196, 13.318, 14.109], [0.998, 5.239, 14.121], [-5.378, 11.932, 14.226], [-1.604, 10.492, 14.273], [-0.344, 7.813, 14.18], [-7.949, 10.671, 14.237], [-2.841, 6.53, 14.301], [2.961, 4.469, 14.216], [-1.605, 3.852, 14.24], [-0.297, 1.182, 14.214], [-4.147, 9.189, 14.337], [-6.618, 14.63, 14.273], [-3.599, 4.322, 14.32], [0.314, 3.431, 14.268], [-8.73, 8.498, 14.423], [-3.538, 10.987, 14.452], [-4.548, 7.282, 14.455], [-6.08, 10.13, 14.458], [-0.907, 5.88, 14.435], [-9.738, 11.456, 14.418], [-7.304, 12.65, 14.47], [-2.192, 8.55, 14.514], [1.542, 7.104, 14.439], [-9.196, 13.398, 16.15], [-0.326, 7.962, 16.222], [-1.511, 10.426, 16.316], [0.908, 5.106, 16.165], [-5.265, 12.012, 16.292], [-0.308, 0.976, 16.14], [-7.981, 10.489, 16.282], [-1.461, 3.923, 16.194], [0.313, 3.115, 16.261], [-4.844, 7.121, 16.309], [-6.73, 14.586, 16.285], [-4.296, 9.078, 16.371], [-2.959, 6.364, 16.403], [-8.568, 8.559, 16.318], [-3.452, 11.184, 16.327], [-3.419, 4.428, 16.291], [2.84, 4.531, 16.303], [-6.057, 9.946, 16.335], [-9.821, 11.296, 16.322], [-0.952, 5.898, 16.355], [1.601, 7.178, 16.306], [-7.292, 12.575, 16.356], [-2.282, 8.491, 16.392], [-6.684, 7.891, 16.58], [-6.664, 7.873, 18.511], [-5.402, 11.944, 18.394], [-7.932, 10.639, 18.392], [-6.66, 14.677, 18.36], [-9.201, 13.389, 18.286], [-0.284, 1.161, 18.274], [0.933, 5.14, 18.291], [-1.576, 3.808, 18.364], [-0.293, 7.885, 18.346], [-2.84, 6.536, 18.416], [-1.581, 10.641, 18.405], [-4.12, 9.26, 18.419], [-9.741, 11.45, 18.466], [2.855, 4.697, 18.45], [0.253, 3.058, 18.436], [1.598, 7.13, 18.434], [-0.854, 5.967, 18.477], [-3.526, 4.541, 18.304], [-2.121, 8.703, 18.392], [-4.728, 7.275, 18.322], [-3.536, 11.317, 18.312], [-6.07, 9.844, 18.332], [-8.501, 8.692, 18.349], [-7.331, 12.67, 18.458], [-8.609, 8.566, 20.39], [-7.266, 12.538, 20.492], [-9.888, 11.248, 20.4], [2.85, 4.531, 20.437], [0.362, 3.196, 20.391], [1.516, 7.249, 20.436], [-0.95, 5.778, 20.399], [-3.49, 4.486, 20.373], [-2.276, 8.551, 20.388], [-4.777, 7.183, 20.419], [-3.483, 11.189, 20.392], [-6.057, 9.888, 20.413], [-0.388, 1.209, 20.333], [1.045, 5.328, 20.319], [-1.577, 3.7, 20.46], [-0.467, 7.798, 20.418], [-2.861, 6.474, 20.521], [-1.593, 10.528, 20.513], [-4.182, 9.158, 20.546], [-6.742, 7.775, 20.592], [-5.324, 11.879, 20.52], [-7.981, 10.558, 20.526], [-6.81, 14.483, 20.321], [-9.14, 13.198, 20.306], [-6.624, 14.702, 22.439], [-9.24, 13.353, 22.403], [-0.293, 1.174, 22.41], [0.953, 5.273, 22.432], [-1.618, 3.995, 22.475], [-0.307, 8.011, 22.431], [-2.856, 6.746, 22.532], [-1.565, 10.772, 22.531], [-4.077, 9.403, 22.559], [-6.619, 8.055, 22.574], [-5.379, 12.086, 22.547], [-7.867, 10.676, 22.544], [1.695, 7.38, 22.446], [-1.022, 6.021, 22.34], [-3.474, 4.781, 22.352], [-2.155, 8.818, 22.354], [-4.741, 7.437, 22.412], [-3.478, 11.463, 22.394], [-5.906, 10.141, 22.374], [-8.474, 8.697, 22.362], [-7.333, 12.748, 22.606], [-9.717, 11.376, 22.358], [2.896, 4.455, 22.531], [0.189, 3.205, 22.376]]}, "structure_relaxed_in_r2scan": {"lattice_angstrom": [[3.81, 5.388, 0.0], [-11.43, 10.776, 0.0], [-2.768, 6.555, 42.551]], "species": ["N", "N", "N", "N", "N", "N", "N", "N", "V", "N", "N", "V", "N", "V", "N", "V", "V", "V", "V", "V", "V", "V", "V", "V", "V", "V", "V", "V", "V", "V", "V", "N", "V", "V", "N", "N", "V", "N", "V", "N", "N", "V", "N", "N", "N", "N", "N", "N", "S", "S", "S", "S", "S", "Zn", "Zn", "Zn", "Zn", "S", "Zn", "Zn", "Zn", "Zn", "Zn", "S", "S", "S", "S", "S", "S", "S", "Zn", "S", "S", "Zn", "Zn", "Zn", "Zn", "Zn", "Zn", "Zn", "Zn", "Zn", "S", "S", "S", "S", "S", "S", "S", "S", "S", "S", "Zn", "Zn", "Zn", "Zn", "Zn", "S", "S", "S", "S", "S", "Zn", "Zn", "Zn", "Zn", "Zn", "S", "S", "S", "S", "S", "Zn", "Zn", "Zn", "Zn", "Zn", "S", "S", "S", "S", "S", "Zn", "Zn", "Zn", "Zn", "Zn", "S", "S", "S", "S", "S", "Zn", "Zn", "Zn", "Zn", "Zn", "S", "S", "S", "S", "S", "Zn", "Zn", "Zn", "Zn", "Zn", "S", "S", "S", "S", "S", "Zn", "Zn", "Zn", "Zn", "Zn", "S", "S", "S", "Zn", "S", "S", "Zn", "Zn", "Zn", "Zn", "Zn", "Zn", "S", "S", "Zn", "S", "S", "Zn", "Zn", "S", "Zn", "Zn", "Zn", "Zn", "S", "S", "S", "S", "S", "N", "N", "N", "N", "N", "N", "N", "V", "N", "N", "N", "N", "V", "V", "V", "V", "V", "V", "V", "V", "V", "V", "V", "V", "V", "V", "V", "V", "V", "V", "V", "N", "N", "V", "V", "V", "N", "N", "N", "N", "N", "N", "N", "N", "N", "N", "V", "N", "N", "N", "N", "N", "N", "N", "N", "N", "N", "N", "N", "V", "V", "V", "V", "V", "V", "V", "V", "V", "V", "V", "V", "N", "N", "N", "N", "N", "N", "N", "N", "N", "N", "N", "N", "V", "V", "V", "V", "V", "V", "V", "V", "V", "V", "V", "V", "N", "N", "N", "N", "N", "N", "N", "N", "N", "N", "N", "N", "V", "V", "V", "V", "V", "V", "V", "V", "V", "V", "V", "V"], "cartesian_positions_angstrom": [[-3.389, 10.205, -18.055], [-7.236, 11.531, -18.111], [-5.949, 9.011, -18.08], [-8.434, 14.383, -18.001], [-9.725, 10.156, -18.101], [-0.832, 4.928, -18.022], [-3.327, 3.551, -17.984], [-4.598, 12.907, -18.105], [-9.199, 12.125, -18.053], [0.488, 2.204, -18.045], [1.74, 6.276, -17.926], [-6.382, 6.99, -18.042], [-2.158, 7.576, -18.033], [-1.472, 9.351, -17.905], [-4.607, 6.098, -18.012], [-5.275, 11.135, -18.008], [0.965, 4.128, -17.898], [-0.208, 6.942, -17.858], [-7.952, 9.366, -18.05], [-6.581, 13.473, -17.926], [-4.154, 8.131, -18.048], [-1.337, 2.889, -17.889], [-2.597, 5.71, -17.862], [3.712, 5.628, -17.894], [-3.443, 10.036, -16.193], [-8.354, 14.517, -16.13], [-3.45, 3.554, -16.09], [-5.986, 8.908, -16.219], [-0.766, 4.684, -16.087], [-9.708, 10.341, -16.158], [-7.08, 11.675, -16.163], [-9.002, 12.258, -16.123], [-4.734, 6.468, -16.084], [1.71, 6.548, -15.957], [-6.621, 6.934, -16.087], [-5.25, 10.867, -16.022], [-1.959, 7.458, -15.979], [-1.516, 9.588, -15.893], [0.565, 2.022, -15.991], [1.126, 4.175, -15.917], [-7.836, 9.592, -16.032], [-4.841, 12.922, -16.028], [-6.616, 13.713, -15.91], [-0.149, 6.897, -15.826], [-2.748, 5.53, -15.925], [-4.02, 8.237, -15.959], [-1.433, 2.939, -15.818], [3.594, 5.6, -15.834], [-5.509, 12.34, -13.582], [-9.888, 12.276, -13.534], [1.756, 6.612, -13.315], [-5.541, 6.789, -13.38], [-1.919, 6.931, -13.337], [-3.743, 11.196, -12.938], [3.727, 5.592, -12.837], [-0.165, 5.608, -12.834], [-3.718, 5.702, -12.788], [-7.573, 9.585, -11.596], [-5.549, 13.554, -11.613], [-9.573, 13.356, -11.556], [-1.93, 2.612, -11.431], [-5.766, 8.244, -11.474], [-1.924, 8.192, -11.379], [-7.64, 14.672, -11.392], [-3.791, 9.515, -11.398], [-3.766, 4.023, -11.316], [-0.07, 3.969, -11.322], [-5.702, 12.183, -9.61], [-9.546, 12.071, -9.578], [-5.691, 6.795, -9.562], [-7.575, 10.748, -9.652], [1.896, 6.667, -9.513], [-1.896, 6.769, -9.51], [-7.608, 16.075, -9.511], [-3.816, 10.867, -9.476], [-3.816, 5.443, -9.428], [-0.03, 5.362, -9.443], [-9.523, 13.409, -7.671], [-5.687, 13.466, -7.68], [-1.907, 2.661, -7.626], [-5.723, 8.12, -7.641], [-1.915, 8.116, -7.601], [-7.614, 9.462, -7.653], [-3.805, 9.463, -7.609], [-7.63, 14.775, -7.595], [-3.796, 4.04, -7.588], [-0.004, 4.001, -7.58], [-5.714, 12.142, -5.727], [-1.903, 6.741, -5.713], [-5.711, 6.756, -5.724], [-9.526, 12.118, -5.716], [1.904, 6.723, -5.707], [-7.612, 10.774, -5.738], [-3.815, 5.407, -5.701], [-3.814, 10.802, -5.706], [0.006, -0.012, -5.725], [-0.001, 5.385, -5.711], [-7.62, 9.429, -3.81], [-3.81, 4.041, -3.81], [-3.81, 9.429, -3.81], [-7.62, 14.817, -3.81], [0.0, 4.041, -3.81], [-5.715, 13.47, -3.81], [-1.905, 8.082, -3.81], [-5.715, 8.082, -3.81], [1.905, 2.694, -3.81], [-1.905, 2.694, -3.81], [-5.715, 12.123, -1.905], [-1.905, 6.735, -1.905], [-5.715, 6.735, -1.905], [-9.525, 12.123, -1.905], [1.905, 6.735, -1.905], [-7.62, 10.776, -1.905], [-3.81, 5.388, -1.905], [-3.81, 10.776, -1.905], [0.0, 0.0, -1.905], [0.0, 5.388, -1.905], [-7.62, 9.429, 0.0], [-3.81, 4.041, 0.0], [-3.81, 9.429, 0.0], [-7.62, 14.817, 0.0], [0.0, 4.041, 0.0], [-5.715, 13.47, 0.0], [-1.905, 8.082, 0.0], [-5.715, 8.082, 0.0], [1.905, 2.694, 0.0], [-1.905, 2.694, 0.0], [-5.715, 12.123, 1.905], [-1.905, 6.735, 1.905], [-5.715, 6.735, 1.905], [-9.525, 12.123, 1.905], [1.905, 6.735, 1.905], [-7.62, 10.776, 1.905], [-3.81, 5.388, 1.905], [-3.81, 10.776, 1.905], [0.0, 0.0, 1.905], [0.0, 5.388, 1.905], [-7.62, 9.429, 3.81], [-3.81, 4.041, 3.81], [-3.81, 9.429, 3.81], [-7.62, 14.817, 3.81], [0.0, 4.041, 3.81], [-5.715, 13.47, 3.81], [-1.905, 8.082, 3.81], [-5.715, 8.082, 3.81], [1.905, 2.694, 3.81], [-1.905, 2.694, 3.81], [-5.715, 12.148, 5.742], [-1.898, 6.719, 5.707], [-5.71, 6.738, 5.709], [-9.532, 12.114, 5.72], [1.903, 6.711, 5.7], [-7.611, 10.786, 5.686], [-3.813, 5.383, 5.713], [-3.82, 10.795, 5.692], [0.002, -0.036, 5.745], [0.003, 5.358, 5.732], [-7.608, 9.42, 7.611], [-3.775, 9.451, 7.596], [-0.023, 4.017, 7.656], [-5.667, 8.12, 7.574], [-7.634, 14.812, 7.678], [-3.806, 4.058, 7.646], [-1.925, 2.665, 7.581], [-1.887, 8.08, 7.574], [-9.542, 13.46, 7.621], [-5.727, 13.45, 7.718], [-7.51, 11.128, 9.106], [-3.896, 10.84, 9.475], [-5.718, 6.761, 9.476], [1.868, 6.677, 9.468], [-3.811, 5.427, 9.556], [-9.536, 12.067, 9.539], [-1.869, 6.711, 9.502], [0.009, 5.308, 9.63], [-7.649, 16.064, 9.695], [-5.686, 12.241, 9.682], [-1.849, 8.438, 10.957], [-1.956, 2.913, 11.023], [-9.447, 13.747, 11.093], [-5.409, 8.076, 11.288], [-3.731, 9.571, 11.409], [-0.035, 3.929, 11.524], [-3.779, 4.154, 11.526], [-7.747, 14.997, 11.667], [-6.725, 7.953, 13.13], [-9.307, 13.329, 14.162], [0.856, 5.278, 14.158], [-5.486, 11.965, 14.131], [-1.737, 10.5, 14.286], [-0.444, 7.808, 14.117], [-8.115, 10.645, 14.294], [-2.994, 6.564, 14.216], [2.871, 4.727, 14.339], [-1.739, 3.881, 14.255], [-0.39, 1.282, 14.122], [-4.305, 9.206, 14.353], [-6.804, 14.644, 14.34], [-3.733, 4.29, 14.333], [0.274, 3.437, 14.319], [-8.915, 8.5, 14.395], [-3.671, 11.038, 14.45], [-4.714, 7.262, 14.438], [-6.223, 10.183, 14.455], [-1.148, 5.957, 14.442], [-9.98, 11.436, 14.455], [-7.42, 12.605, 14.454], [-2.316, 8.554, 14.475], [1.536, 7.082, 14.408], [-9.439, 13.28, 16.205], [-0.51, 8.042, 16.193], [-1.663, 10.371, 16.393], [0.701, 5.067, 16.191], [-5.584, 12.043, 16.241], [-0.502, 1.003, 16.16], [-8.159, 10.451, 16.45], [-1.558, 3.949, 16.26], [0.16, 3.088, 16.321], [-4.945, 7.063, 16.304], [-6.79, 14.585, 16.371], [-4.475, 9.033, 16.366], [-3.014, 6.428, 16.466], [-8.653, 8.51, 16.281], [-3.613, 11.272, 16.297], [-3.53, 4.528, 16.26], [2.68, 4.493, 16.319], [-6.207, 10.011, 16.323], [-10.002, 11.264, 16.395], [-1.084, 5.981, 16.355], [1.436, 7.202, 16.28], [-7.496, 12.593, 16.365], [-2.483, 8.509, 16.364], [-6.695, 7.953, 16.526], [-6.832, 7.912, 18.453], [-5.54, 11.969, 18.352], [-8.128, 10.699, 18.465], [-6.821, 14.668, 18.396], [-9.328, 13.397, 18.333], [-0.519, 1.2, 18.307], [0.798, 5.11, 18.272], [-1.722, 3.865, 18.389], [-0.438, 7.968, 18.312], [-2.97, 6.633, 18.444], [-1.725, 10.642, 18.442], [-4.281, 9.241, 18.386], [-9.98, 11.509, 18.552], [2.714, 4.742, 18.459], [0.16, 3.037, 18.496], [1.286, 7.076, 18.455], [-1.0, 5.94, 18.434], [-3.613, 4.689, 18.302], [-2.243, 8.713, 18.322], [-4.938, 7.209, 18.344], [-3.61, 11.332, 18.257], [-6.224, 9.997, 18.318], [-8.613, 8.785, 18.295], [-7.472, 12.691, 18.517], [-8.784, 8.549, 20.34], [-7.41, 12.503, 20.509], [-9.941, 11.345, 20.444], [2.755, 4.651, 20.468], [0.255, 3.296, 20.416], [1.425, 7.301, 20.429], [-1.072, 5.875, 20.396], [-3.639, 4.572, 20.399], [-2.404, 8.554, 20.365], [-4.939, 7.206, 20.4], [-3.654, 11.24, 20.359], [-6.159, 9.894, 20.377], [-0.454, 1.314, 20.399], [0.915, 5.386, 20.274], [-1.707, 3.765, 20.518], [-0.545, 7.915, 20.428], [-3.0, 6.522, 20.57], [-1.837, 10.512, 20.569], [-4.276, 9.149, 20.524], [-6.908, 7.831, 20.585], [-5.5, 11.873, 20.499], [-8.041, 10.407, 20.589], [-6.942, 14.451, 20.351], [-9.194, 13.354, 20.368], [-6.771, 14.714, 22.439], [-9.374, 13.421, 22.447], [-0.428, 1.245, 22.454], [0.819, 5.329, 22.422], [-1.768, 4.07, 22.531], [-0.435, 8.07, 22.434], [-2.974, 6.865, 22.57], [-1.651, 10.836, 22.564], [-4.226, 9.487, 22.555], [-6.72, 8.119, 22.586], [-5.47, 12.133, 22.51], [-8.049, 10.742, 22.569], [1.57, 7.471, 22.436], [-1.168, 6.108, 22.366], [-3.532, 4.92, 22.365], [-2.325, 8.923, 22.356], [-4.829, 7.502, 22.382], [-3.52, 11.557, 22.35], [-6.093, 10.201, 22.373], [-8.556, 8.795, 22.322], [-7.43, 12.748, 22.548], [-9.91, 11.521, 22.333], [2.693, 4.52, 22.555], [0.026, 3.302, 22.357]]}}], "notes_on_the_results": {"notes": ["in cell 2 the two interfaces together are rich in the semiconductor's anions, as the search could choose among a face's endings and add atoms; a real contact with fewer to draw on could have another barrier", "the relaxation of cells 1 and 4 stopped before it had settled, so those values aren't a fully relaxed interface's", "at this strain the contact's ideal crystal is unstable, and distorts in the cell as it does in the bulk; the interface energy is rough, since a thin film needn't distort just as that bulk does, and each 0.03 eV an atom between them is worth about 0.4 J/m², or 26% of the interface energy", "the search could add or remove atoms at the chemical potentials given, as if from a reservoir, and the interface energy includes what that gained; had the two crystals been their only source, with pure elements left over, the same cells would give 2.04 J/m², or less if those elements reacted in turn", "the calculated gap is 0.2 to 0.4 eV narrower than the measured one"]}, "run_times": ["structure search with the learned potential PET-MAD, 4 runs (220 to 306 atoms): 763 to 1,725 s each on 16 vCPUs (AMD EPYC, Intel Xeon).", "r²SCAN relaxation in our DFT code, 2 runs (305 to 306 atoms): 1,864 to 2,003 s each on 60 vCPUs (Intel Xeon).", "r²SCAN single point in our DFT code (306 atoms): 1,459 s on 60 vCPUs (Intel Xeon).", "r²SCAN relaxation in our DFT code, 2 runs (220 to 224 atoms): 1,260 to 1,273 s each on 16 vCPUs (AMD EPYC).", "r²SCAN single point in our DFT code (220 atoms): 317 s on 16 vCPUs (Intel Xeon).", "r²SCAN single point in our DFT code, 2 runs (224 to 305 atoms): 361 to 413 s each on 60 vCPUs (Intel Xeon).", "relaxation of the strained bulk contact with the learned potential PET-MAD, 4 runs (2 atoms): 14 to 16 s each on 4 vCPUs (AMD EPYC).", "relaxations of a shaken bulk supercell with the learned potential PET-MAD, 4 runs (88 to 96 atoms): 64 to 106 s each on 16 vCPUs (AMD EPYC, Intel Xeon).", "r²SCAN relaxation of a bulk supercell of the contact in our DFT code, 4 runs (88 to 96 atoms): 362 to 1,509 s each on 16 vCPUs (Intel Xeon).", "r²SCAN single point of a bulk supercell of the contact in our DFT code, 8 runs (88 to 96 atoms): 36 to 325 s each on 16 vCPUs (AMD EPYC, Intel Xeon).", "r²SCAN single points of the bulk references in our DFT code (2 atoms): 15 s on 16 vCPUs (Intel Xeon)."]}